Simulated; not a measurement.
{"series": "Added H atoms in amorphous In–Ga oxide (In:Ga = 1:1)", "what_changes": "the site", "about": "These values are gathered from the members' own records, and the series may have further members that aren't given here. A pair of members is compared in the methods that have both. The methods disagree on it if two put it in opposite orders, each by more than any stated margin, and it's otherwise too close to tell if one is within that margin. Signs are counted likewise. A percentage is null where the mean size is within the margin. Agreement between methods doesn't show that they're right.", "quantities": [{"quantity": "the level (+1/−1) from the conduction edge, in eV", "methods_and_checks": ["Plane-wave PAW DFT, in periodic amorphous cells of about 72 metal atoms that a learned potential quenched and r²SCAN relaxed. r²SCAN found the structures, and the hybrids are single points there. DD-PBE0 has 1/ε∞ of exact exchange, and HISS is a double range-separated hybrid. \"HSE06, relaxed\" is no single point, but has each structure converged again in HSE06. At each charge DFT relaxed starting structures about the site, and for a full shell that stayed there a learned potential proposed more. The lowest form at the site was taken, which needn't be the lowest in the cell. Where hops were searched, it then settled, step by step, into any lower minimum that it reaches with its electrons kept, either over less than 0.2 eV or, if that minimum is no hop away, by a way no higher than its lowest hop. Values are for the settled form unless they say otherwise. H was searched throughout one sphere, of radius 3.5 Å about an O, so its forms lie at different places. At +1 it's a hydroxyl. At −1 it was searched as H⁻ on metal, and separately as a hydroxyl beside two electrons that metals trap within 4.2 Å of the H, and a level takes the lower of those in each method unless it says otherwise. That second search mostly began by drawing two metals together as the O between them made way. It had no learned potential, hops or settling, so how fast its form arises is unknown, and charge 0 wasn't started from it. A formation energy has the Fermi level at the conduction edge, counts O from ½O₂ and H from ½H₂ at rest, and has Kumagai and Oba's correction for a charge's images. A level (q/q′) is the Fermi level at which those charges tie. Levels are counted from the same method's conduction edge in the perfect cell, with its atoms at rest, so a negative one is in the gap and a positive one in the band. A site that has no such form, as one that traps nothing, has no value. From each method's conduction edge, 29 levels lay on average 0.57 eV higher in r²SCAN than in the RPA with G₀W₀'s edge, and 0.40 higher in HSE06 (19 and 14% of G₀W₀'s gap). DD-PBE0's and HISS's differed from the RPA's by 2 and 5% of it (root mean squares), though their gaps are 17% wider. In a larger sample r²SCAN's offset from the RPA was about 60% greater in Ga₂O₃ than in In-rich films, and HSE06's 35% (from seven and eight levels), so both probably understate a fall in levels with Ga. Shallow forms may ionise in a larger cell, and are commonest in films with little Ga. We found no measured thermodynamic level or formation energy of this defect in an amorphous film, so those and their trends with composition are unchecked. r²SCAN and HSE06 make H a shallow donor in crystalline ZnO, In₂O₃ and β-Ga₂O₃, as H or muonium is observed to be, while DD-PBE0 and HISS put its (+1/−1) level 0.3 eV under β-Ga₂O₃'s conduction edge. In dense amorphous InGaZnO₄ each method makes the lowest H⁺ stabler than the lowest H⁻ up to the conduction edge, in all eight cells, and in HSE06 no neutral atom was stable at any of 58 sites, as measured carriers and muons imply. A hydroxyl beside two trapped electrons, which was searched after that check, is stabler than the cell's lowest H⁺ at the edge in one of them in DD-PBE0 and HISS, and in none in r²SCAN or HSE06. With no bar set, H⁻'s filled level there (at the 50 or so sites where it stood out from the valence band) was on average 27% shallower in HSE06 than a measured state that grows with H but may be OH's, and 3 to 6% deeper in HISS and DD-PBE0. Five of hydrogen's harmonic wavenumbers in crystalline ZnO and In₂O₃ were 5.3% from measured ones in r²SCAN (root mean square, with the stretches' anharmonicity taken out), which just misses our bar of 5%. HSE06's gap of amorphous InGaZnO₄ is 21% under measured ones, and DD-PBE0's and HISS's are 8 to 9% over."], "members": [{"member": "cell 1, site 124", "r²SCAN": 0.9, "HSE06": 0.75, "DD-PBE0": 0.36, "HISS": 0.49, "HSE06, relaxed": 0.69}, {"member": "cell 1, site 140", "note": "Its trapped form is shallow in r²SCAN.", "r²SCAN": 1.15, "HSE06": 0.99, "DD-PBE0": 0.62, "HISS": 0.73, "HSE06, relaxed": 0.95}, {"member": "cell 1, site 163", "r²SCAN": 0.95, "HSE06": 0.71, "DD-PBE0": 0.32, "HISS": 0.37, "HSE06, relaxed": 0.67}, {"member": "cell 1, site 78", "r²SCAN": 0.91, "HSE06": 0.81, "DD-PBE0": 0.44, "HISS": 0.54, "HSE06, relaxed": 0.76}, {"member": "cell 2, site 102", "note": "Its defect led to a lower form of the cell.", "r²SCAN": 0.93, "HSE06": 0.76, "DD-PBE0": 0.38, "HISS": 0.46, "HSE06, relaxed": 0.72}, {"member": "cell 2, site 105", "r²SCAN": 1.0, "HSE06": 0.77, "DD-PBE0": 0.38, "HISS": 0.42}, {"member": "cell 2, site 133", "note": "Its trapped form is shallow in r²SCAN.", "r²SCAN": 0.94, "HSE06": 0.75, "DD-PBE0": 0.37, "HISS": 0.44, "HSE06, relaxed": 0.71}, {"member": "cell 2, site 170", "r²SCAN": 1.0, "HSE06": 0.8, "DD-PBE0": 0.39, "HISS": 0.4, "HSE06, relaxed": 0.74}, {"member": "cell 3, site 111", "r²SCAN": 1.04, "HSE06": 0.93, "DD-PBE0": 0.53, "HISS": 0.55, "HSE06, relaxed": 0.89}, {"member": "cell 3, site 133", "note": "Its trapped form is shallow in r²SCAN.", "r²SCAN": 0.94, "HSE06": 0.8, "DD-PBE0": 0.44, "HISS": 0.62, "HSE06, relaxed": 0.75}, {"member": "cell 3, site 149", "note": "Its trapped form is shallow in r²SCAN.", "r²SCAN": 0.79, "HSE06": 0.63, "DD-PBE0": 0.25, "HISS": 0.35, "HSE06, relaxed": 0.58}, {"member": "cell 3, site 88", "note": "Its trapped form is shallow in r²SCAN.", "r²SCAN": 1.07, "HSE06": 0.99, "DD-PBE0": 0.62, "HISS": 0.75, "HSE06, relaxed": 0.92}, {"member": "cell 4, site 108", "r²SCAN": 0.53, "HSE06": 0.39, "DD-PBE0": 0.01, "HISS": 0.14, "HSE06, relaxed": 0.35}, {"member": "cell 4, site 131", "r²SCAN": 0.35, "HSE06": 0.21, "DD-PBE0": -0.17, "HISS": -0.03}, {"member": "cell 4, site 163", "r²SCAN": 0.44, "HSE06": 0.27, "DD-PBE0": -0.11, "HISS": 0.0, "HSE06, relaxed": 0.24}, {"member": "cell 4, site 91", "r²SCAN": 0.92, "HSE06": 0.8, "DD-PBE0": 0.4, "HISS": 0.48, "HSE06, relaxed": 0.77}, {"member": "cell 5, site 122", "r²SCAN": 1.0, "HSE06": 0.85, "DD-PBE0": 0.48, "HISS": 0.66, "HSE06, relaxed": 0.83}, {"member": "cell 5, site 125", "note": "Its trapped form is shallow in r²SCAN.", "r²SCAN": 0.91, "HSE06": 0.73, "DD-PBE0": 0.36, "HISS": 0.55, "HSE06, relaxed": 0.67}, {"member": "cell 5, site 135", "note": "Its trapped form is shallow in r²SCAN.", "r²SCAN": 0.59, "HSE06": 0.41, "DD-PBE0": 0.04, "HISS": 0.2, "HSE06, relaxed": 0.37}, {"member": "cell 5, site 99", "r²SCAN": 0.87, "HSE06": 0.66, "DD-PBE0": 0.26, "HISS": 0.25, "HSE06, relaxed": 0.64}, {"member": "cell 6, site 109", "r²SCAN": 0.87, "HSE06": 0.65, "DD-PBE0": 0.27, "HISS": 0.39, "HSE06, relaxed": 0.6}, {"member": "cell 6, site 122", "r²SCAN": 1.15, "HSE06": 1.03, "DD-PBE0": 0.66, "HISS": 0.8, "HSE06, relaxed": 0.99}, {"member": "cell 6, site 76", "r²SCAN": 0.88, "HSE06": 0.77, "DD-PBE0": 0.41, "HISS": 0.61, "HSE06, relaxed": 0.72}, {"member": "cell 6, site 79", "r²SCAN": 0.69, "HSE06": 0.57, "DD-PBE0": 0.19, "HISS": 0.35, "HSE06, relaxed": 0.54}, {"member": "cell 7, site 116", "r²SCAN": 0.9, "HSE06": 0.69, "DD-PBE0": 0.29, "HISS": 0.38, "HSE06, relaxed": 0.65}, {"member": "cell 7, site 133", "note": "Its trapped form is shallow in r²SCAN.", "r²SCAN": 0.78, "HSE06": 0.64, "DD-PBE0": 0.25, "HISS": 0.33, "HSE06, relaxed": 0.63}, {"member": "cell 7, site 74", "r²SCAN": 0.74, "HSE06": 0.57, "DD-PBE0": 0.18, "HISS": 0.3, "HSE06, relaxed": 0.53}, {"member": "cell 7, site 87", "r²SCAN": 0.87, "HSE06": 0.68, "DD-PBE0": 0.26, "HISS": 0.18, "HSE06, relaxed": 0.65}, {"member": "cell 8, site 135", "note": "Its trapped form is shallow in r²SCAN.", "r²SCAN": 1.16, "HSE06": 1.04, "DD-PBE0": 0.66, "HISS": 0.74, "HSE06, relaxed": 1.0}, {"member": "cell 8, site 169", "r²SCAN": 0.97, "HSE06": 0.76, "DD-PBE0": 0.36, "HISS": 0.38, "HSE06, relaxed": 0.73}, {"member": "cell 8, site 73", "r²SCAN": 0.89, "HSE06": 0.7, "DD-PBE0": 0.32, "HISS": 0.44, "HSE06, relaxed": 0.65}, {"member": "cell 8, site 88", "r²SCAN": 1.19, "HSE06": 1.08, "DD-PBE0": 0.68, "HISS": 0.71, "HSE06, relaxed": 1.02}], "agreement": {"margin": 0.05, "all methods": {"on_each_member's_sign": {"agree": 28, "disagree": 2, "too_close_to_tell": 2}, "on_each_pair's_order": {"agree": 312, "disagree": 32, "too_close_to_tell": 152}}, "HSE06 against r²SCAN": {"on_each_member's_sign": {"agree": 32, "disagree": 0}, "on_each_pair's_order": {"agree": 354, "disagree": 1, "too_close_to_tell": 141}, "mean_difference": -0.16, "mean_absolute_difference_as_percent_of_the_mean_size": 18.1, "mean_absolute_difference_in_changes_between_members_as_percent_of_their_mean_size": 22.7}, "DD-PBE0 against r²SCAN": {"on_each_member's_sign": {"agree": 28, "disagree": 2, "too_close_to_tell": 2}, "on_each_pair's_order": {"agree": 353, "disagree": 4, "too_close_to_tell": 139}, "mean_difference": -0.544, "mean_absolute_difference_as_percent_of_the_mean_size": 61.5, "mean_absolute_difference_in_changes_between_members_as_percent_of_their_mean_size": 26.3}, "HISS against r²SCAN": {"on_each_member's_sign": {"agree": 30, "disagree": 0, "too_close_to_tell": 2}, "on_each_pair's_order": {"agree": 320, "disagree": 30, "too_close_to_tell": 146}, "mean_difference": -0.448, "mean_absolute_difference_as_percent_of_the_mean_size": 50.6, "mean_absolute_difference_in_changes_between_members_as_percent_of_their_mean_size": 52.8}, "HSE06, relaxed against r²SCAN": {"on_each_member's_sign": {"agree": 30, "disagree": 0}, "on_each_pair's_order": {"agree": 310, "disagree": 0, "too_close_to_tell": 125}, "mean_difference": -0.2, "mean_absolute_difference_as_percent_of_the_mean_size": 22.3, "mean_absolute_difference_in_changes_between_members_as_percent_of_their_mean_size": 24.2}}}, {"quantity": "the level (+1/−1) from the conduction edge once each charge has made the most downhill of its lowest few hops, if any, in eV", "methods_and_checks": ["Plane-wave PAW DFT, in periodic amorphous cells of about 72 metal atoms that a learned potential quenched and r²SCAN relaxed. r²SCAN found the structures, and the hybrids are single points there. DD-PBE0 has 1/ε∞ of exact exchange, and HISS is a double range-separated hybrid. \"HSE06, relaxed\" is no single point, but has each structure converged again in HSE06. At each charge DFT relaxed starting structures about the site, and for a full shell that stayed there a learned potential proposed more. The lowest form at the site was taken, which needn't be the lowest in the cell. Where hops were searched, it then settled, step by step, into any lower minimum that it reaches with its electrons kept, either over less than 0.2 eV or, if that minimum is no hop away, by a way no higher than its lowest hop. Values are for the settled form unless they say otherwise. H was searched throughout one sphere, of radius 3.5 Å about an O, so its forms lie at different places. At +1 it's a hydroxyl. At −1 it was searched as H⁻ on metal, and separately as a hydroxyl beside two electrons that metals trap within 4.2 Å of the H, and a level takes the lower of those in each method unless it says otherwise. That second search mostly began by drawing two metals together as the O between them made way. It had no learned potential, hops or settling, so how fast its form arises is unknown, and charge 0 wasn't started from it. A formation energy has the Fermi level at the conduction edge, counts O from ½O₂ and H from ½H₂ at rest, and has Kumagai and Oba's correction for a charge's images. A level (q/q′) is the Fermi level at which those charges tie. Levels are counted from the same method's conduction edge in the perfect cell, with its atoms at rest, so a negative one is in the gap and a positive one in the band. A site that has no such form, as one that traps nothing, has no value. From each method's conduction edge, 29 levels lay on average 0.57 eV higher in r²SCAN than in the RPA with G₀W₀'s edge, and 0.40 higher in HSE06 (19 and 14% of G₀W₀'s gap). DD-PBE0's and HISS's differed from the RPA's by 2 and 5% of it (root mean squares), though their gaps are 17% wider. In a larger sample r²SCAN's offset from the RPA was about 60% greater in Ga₂O₃ than in In-rich films, and HSE06's 35% (from seven and eight levels), so both probably understate a fall in levels with Ga. Shallow forms may ionise in a larger cell, and are commonest in films with little Ga. We found no measured thermodynamic level or formation energy of this defect in an amorphous film, so those and their trends with composition are unchecked. r²SCAN and HSE06 make H a shallow donor in crystalline ZnO, In₂O₃ and β-Ga₂O₃, as H or muonium is observed to be, while DD-PBE0 and HISS put its (+1/−1) level 0.3 eV under β-Ga₂O₃'s conduction edge. In dense amorphous InGaZnO₄ each method makes the lowest H⁺ stabler than the lowest H⁻ up to the conduction edge, in all eight cells, and in HSE06 no neutral atom was stable at any of 58 sites, as measured carriers and muons imply. A hydroxyl beside two trapped electrons, which was searched after that check, is stabler than the cell's lowest H⁺ at the edge in one of them in DD-PBE0 and HISS, and in none in r²SCAN or HSE06. With no bar set, H⁻'s filled level there (at the 50 or so sites where it stood out from the valence band) was on average 27% shallower in HSE06 than a measured state that grows with H but may be OH's, and 3 to 6% deeper in HISS and DD-PBE0. Five of hydrogen's harmonic wavenumbers in crystalline ZnO and In₂O₃ were 5.3% from measured ones in r²SCAN (root mean square, with the stretches' anharmonicity taken out), which just misses our bar of 5%. HSE06's gap of amorphous InGaZnO₄ is 21% under measured ones, and DD-PBE0's and HISS's are 8 to 9% over."], "members": [{"member": "cell 1, site 124", "r²SCAN": 0.9, "HSE06": 0.75, "DD-PBE0": 0.36, "HISS": 0.49, "HSE06, relaxed": 0.69}, {"member": "cell 1, site 140", "note": "Its trapped form is shallow in r²SCAN.", "r²SCAN": 1.05, "HSE06": 0.92, "DD-PBE0": 0.51, "HISS": 0.49, "HSE06, relaxed": 0.87}, {"member": "cell 1, site 163", "r²SCAN": 0.95, "HSE06": 0.71, "DD-PBE0": 0.32, "HISS": 0.37, "HSE06, relaxed": 0.67}, {"member": "cell 1, site 78", "r²SCAN": 0.91, "HSE06": 0.81, "DD-PBE0": 0.44, "HISS": 0.54, "HSE06, relaxed": 0.76}, {"member": "cell 2, site 102", "note": "Its defect led to a lower form of the cell.", "r²SCAN": 0.93, "HSE06": 0.76, "DD-PBE0": 0.38, "HISS": 0.46, "HSE06, relaxed": 0.72}, {"member": "cell 2, site 105", "r²SCAN": 1.0, "HSE06": 0.77, "DD-PBE0": 0.38, "HISS": 0.42}, {"member": "cell 2, site 133", "note": "Its trapped form is shallow in r²SCAN.", "r²SCAN": 0.94, "HSE06": 0.75, "DD-PBE0": 0.37, "HISS": 0.44, "HSE06, relaxed": 0.71}, {"member": "cell 2, site 170", "r²SCAN": 1.0, "HSE06": 0.8, "DD-PBE0": 0.39, "HISS": 0.4, "HSE06, relaxed": 0.74}, {"member": "cell 3, site 111", "r²SCAN": 1.04, "HSE06": 0.93, "DD-PBE0": 0.53, "HISS": 0.55, "HSE06, relaxed": 0.89}, {"member": "cell 3, site 133", "note": "Its trapped form is shallow in r²SCAN.", "r²SCAN": 0.94, "HSE06": 0.8, "DD-PBE0": 0.44, "HISS": 0.62, "HSE06, relaxed": 0.75}, {"member": "cell 3, site 149", "note": "Its trapped form is shallow in r²SCAN.", "r²SCAN": 0.79, "HSE06": 0.63, "DD-PBE0": 0.25, "HISS": 0.35, "HSE06, relaxed": 0.58}, {"member": "cell 3, site 88", "note": "Its trapped form is shallow in r²SCAN.", "r²SCAN": 1.07, "HSE06": 0.99, "DD-PBE0": 0.62, "HISS": 0.75, "HSE06, relaxed": 0.92}, {"member": "cell 4, site 108", "r²SCAN": 0.53, "HSE06": 0.39, "DD-PBE0": 0.01, "HISS": 0.14, "HSE06, relaxed": 0.35}, {"member": "cell 4, site 131", "r²SCAN": 0.35, "HSE06": 0.21, "DD-PBE0": -0.17, "HISS": -0.03}, {"member": "cell 4, site 163", "r²SCAN": 0.44, "HSE06": 0.27, "DD-PBE0": -0.11, "HISS": 0.0, "HSE06, relaxed": 0.24}, {"member": "cell 4, site 91", "r²SCAN": 0.92, "HSE06": 0.8, "DD-PBE0": 0.4, "HISS": 0.48, "HSE06, relaxed": 0.77}, {"member": "cell 5, site 122", "r²SCAN": 1.0, "HSE06": 0.85, "DD-PBE0": 0.48, "HISS": 0.66, "HSE06, relaxed": 0.83}, {"member": "cell 5, site 125", "note": "Its trapped form is shallow in r²SCAN.", "r²SCAN": 0.91, "HSE06": 0.73, "DD-PBE0": 0.36, "HISS": 0.55, "HSE06, relaxed": 0.67}, {"member": "cell 5, site 135", "note": "Its trapped form is shallow in r²SCAN.", "r²SCAN": 0.59, "HSE06": 0.41, "DD-PBE0": 0.04, "HISS": 0.2, "HSE06, relaxed": 0.37}, {"member": "cell 5, site 99", "r²SCAN": 0.87, "HSE06": 0.66, "DD-PBE0": 0.26, "HISS": 0.25, "HSE06, relaxed": 0.64}, {"member": "cell 6, site 109", "r²SCAN": 0.87, "HSE06": 0.65, "DD-PBE0": 0.27, "HISS": 0.39, "HSE06, relaxed": 0.6}, {"member": "cell 6, site 122", "r²SCAN": 1.15, "HSE06": 1.03, "DD-PBE0": 0.66, "HISS": 0.8, "HSE06, relaxed": 0.99}, {"member": "cell 6, site 76", "r²SCAN": 0.88, "HSE06": 0.77, "DD-PBE0": 0.41, "HISS": 0.61, "HSE06, relaxed": 0.72}, {"member": "cell 6, site 79", "r²SCAN": 0.69, "HSE06": 0.57, "DD-PBE0": 0.19, "HISS": 0.35, "HSE06, relaxed": 0.54}, {"member": "cell 7, site 116", "r²SCAN": 0.9, "HSE06": 0.69, "DD-PBE0": 0.29, "HISS": 0.38, "HSE06, relaxed": 0.65}, {"member": "cell 7, site 133", "note": "Its trapped form is shallow in r²SCAN.", "r²SCAN": 0.78, "HSE06": 0.64, "DD-PBE0": 0.25, "HISS": 0.33, "HSE06, relaxed": 0.63}, {"member": "cell 7, site 74", "r²SCAN": 0.74, "HSE06": 0.57, "DD-PBE0": 0.18, "HISS": 0.3, "HSE06, relaxed": 0.53}, {"member": "cell 7, site 87", "r²SCAN": 0.87, "HSE06": 0.68, "DD-PBE0": 0.26, "HISS": 0.18, "HSE06, relaxed": 0.65}, {"member": "cell 8, site 135", "note": "Its trapped form is shallow in r²SCAN.", "r²SCAN": 1.16, "HSE06": 1.04, "DD-PBE0": 0.66, "HISS": 0.74, "HSE06, relaxed": 1.0}, {"member": "cell 8, site 169", "r²SCAN": 0.97, "HSE06": 0.76, "DD-PBE0": 0.36, "HISS": 0.38, "HSE06, relaxed": 0.73}, {"member": "cell 8, site 73", "r²SCAN": 1.01, "HSE06": 0.85, "DD-PBE0": 0.47, "HISS": 0.57, "HSE06, relaxed": 0.81}, {"member": "cell 8, site 88", "r²SCAN": 1.13, "HSE06": 0.95, "DD-PBE0": 0.57, "HISS": 0.69, "HSE06, relaxed": 0.87}], "agreement": {"margin": 0.05, "all methods": {"on_each_member's_sign": {"agree": 28, "disagree": 2, "too_close_to_tell": 2}, "on_each_pair's_order": {"agree": 307, "disagree": 36, "too_close_to_tell": 153}}, "HSE06 against r²SCAN": {"on_each_member's_sign": {"agree": 32, "disagree": 0}, "on_each_pair's_order": {"agree": 354, "disagree": 1, "too_close_to_tell": 141}, "mean_difference": -0.161, "mean_absolute_difference_as_percent_of_the_mean_size": 18.2, "mean_absolute_difference_in_changes_between_members_as_percent_of_their_mean_size": 22.9}, "DD-PBE0 against r²SCAN": {"on_each_member's_sign": {"agree": 28, "disagree": 2, "too_close_to_tell": 2}, "on_each_pair's_order": {"agree": 356, "disagree": 4, "too_close_to_tell": 136}, "mean_difference": -0.545, "mean_absolute_difference_as_percent_of_the_mean_size": 61.7, "mean_absolute_difference_in_changes_between_members_as_percent_of_their_mean_size": 26.7}, "HISS against r²SCAN": {"on_each_member's_sign": {"agree": 30, "disagree": 0, "too_close_to_tell": 2}, "on_each_pair's_order": {"agree": 317, "disagree": 32, "too_close_to_tell": 147}, "mean_difference": -0.451, "mean_absolute_difference_as_percent_of_the_mean_size": 51.0, "mean_absolute_difference_in_changes_between_members_as_percent_of_their_mean_size": 55.8}, "HSE06, relaxed against r²SCAN": {"on_each_member's_sign": {"agree": 30, "disagree": 0}, "on_each_pair's_order": {"agree": 313, "disagree": 0, "too_close_to_tell": 122}, "mean_difference": -0.201, "mean_absolute_difference_as_percent_of_the_mean_size": 22.4, "mean_absolute_difference_in_changes_between_members_as_percent_of_their_mean_size": 25.5}}}, {"quantity": "the formation energy at charge +1, in eV", "methods_and_checks": ["Plane-wave PAW DFT, in periodic amorphous cells of about 72 metal atoms that a learned potential quenched and r²SCAN relaxed. r²SCAN found the structures, and the hybrids are single points there. DD-PBE0 has 1/ε∞ of exact exchange, and HISS is a double range-separated hybrid. \"HSE06, relaxed\" is no single point, but has each structure converged again in HSE06. At each charge DFT relaxed starting structures about the site, and for a full shell that stayed there a learned potential proposed more. The lowest form at the site was taken, which needn't be the lowest in the cell. Where hops were searched, it then settled, step by step, into any lower minimum that it reaches with its electrons kept, either over less than 0.2 eV or, if that minimum is no hop away, by a way no higher than its lowest hop. Values are for the settled form unless they say otherwise. H was searched throughout one sphere, of radius 3.5 Å about an O, so its forms lie at different places. At +1 it's a hydroxyl. At −1 it was searched as H⁻ on metal, and separately as a hydroxyl beside two electrons that metals trap within 4.2 Å of the H, and a level takes the lower of those in each method unless it says otherwise. That second search mostly began by drawing two metals together as the O between them made way. It had no learned potential, hops or settling, so how fast its form arises is unknown, and charge 0 wasn't started from it. A formation energy has the Fermi level at the conduction edge, counts O from ½O₂ and H from ½H₂ at rest, and has Kumagai and Oba's correction for a charge's images. A level (q/q′) is the Fermi level at which those charges tie. Levels are counted from the same method's conduction edge in the perfect cell, with its atoms at rest, so a negative one is in the gap and a positive one in the band. A site that has no such form, as one that traps nothing, has no value. From each method's conduction edge, 29 levels lay on average 0.57 eV higher in r²SCAN than in the RPA with G₀W₀'s edge, and 0.40 higher in HSE06 (19 and 14% of G₀W₀'s gap). DD-PBE0's and HISS's differed from the RPA's by 2 and 5% of it (root mean squares), though their gaps are 17% wider. In a larger sample r²SCAN's offset from the RPA was about 60% greater in Ga₂O₃ than in In-rich films, and HSE06's 35% (from seven and eight levels), so both probably understate a fall in levels with Ga. Shallow forms may ionise in a larger cell, and are commonest in films with little Ga. We found no measured thermodynamic level or formation energy of this defect in an amorphous film, so those and their trends with composition are unchecked. r²SCAN and HSE06 make H a shallow donor in crystalline ZnO, In₂O₃ and β-Ga₂O₃, as H or muonium is observed to be, while DD-PBE0 and HISS put its (+1/−1) level 0.3 eV under β-Ga₂O₃'s conduction edge. In dense amorphous InGaZnO₄ each method makes the lowest H⁺ stabler than the lowest H⁻ up to the conduction edge, in all eight cells, and in HSE06 no neutral atom was stable at any of 58 sites, as measured carriers and muons imply. A hydroxyl beside two trapped electrons, which was searched after that check, is stabler than the cell's lowest H⁺ at the edge in one of them in DD-PBE0 and HISS, and in none in r²SCAN or HSE06. With no bar set, H⁻'s filled level there (at the 50 or so sites where it stood out from the valence band) was on average 27% shallower in HSE06 than a measured state that grows with H but may be OH's, and 3 to 6% deeper in HISS and DD-PBE0. Five of hydrogen's harmonic wavenumbers in crystalline ZnO and In₂O₃ were 5.3% from measured ones in r²SCAN (root mean square, with the stretches' anharmonicity taken out), which just misses our bar of 5%. HSE06's gap of amorphous InGaZnO₄ is 21% under measured ones, and DD-PBE0's and HISS's are 8 to 9% over."], "members": [{"member": "cell 1, site 124", "note": "Its own metals are InGa.", "r²SCAN": -1.28, "HSE06": -1.18, "DD-PBE0": -0.8, "HISS": -0.89, "HSE06, relaxed": -1.15}, {"member": "cell 1, site 140", "note": "Its own metals are InGa2.", "r²SCAN": -0.65, "HSE06": -0.62, "DD-PBE0": -0.25, "HISS": -0.39, "HSE06, relaxed": -0.59}, {"member": "cell 1, site 163", "note": "Its own metals are In3.", "r²SCAN": -1.25, "HSE06": -1.08, "DD-PBE0": -0.7, "HISS": -0.77, "HSE06, relaxed": -1.04}, {"member": "cell 1, site 78", "note": "Its own metals are InGa.", "r²SCAN": -0.98, "HSE06": -0.85, "DD-PBE0": -0.46, "HISS": -0.48, "HSE06, relaxed": -0.82}, {"member": "cell 2, site 102", "note": "Its own metals are In2Ga. Its defect led to a lower form of the cell.", "r²SCAN": -0.96, "HSE06": -0.81, "DD-PBE0": -0.42, "HISS": -0.47, "HSE06, relaxed": -0.77}, {"member": "cell 2, site 105", "note": "Its own metals are In2Ga.", "r²SCAN": -1.06, "HSE06": -0.93, "DD-PBE0": -0.55, "HISS": -0.67, "HSE06, relaxed": -0.88}, {"member": "cell 2, site 133", "note": "Its own metals are In2.", "r²SCAN": -1.09, "HSE06": -0.9, "DD-PBE0": -0.49, "HISS": -0.4, "HSE06, relaxed": -0.85}, {"member": "cell 2, site 170", "note": "Its own metals are In2Ga.", "r²SCAN": -0.82, "HSE06": -0.58, "DD-PBE0": -0.18, "HISS": -0.16, "HSE06, relaxed": -0.52}, {"member": "cell 3, site 111", "note": "Its own metals are In2Ga.", "r²SCAN": -0.92, "HSE06": -0.81, "DD-PBE0": -0.41, "HISS": -0.46, "HSE06, relaxed": -0.75}, {"member": "cell 3, site 133", "note": "Its own metals are In2.", "r²SCAN": -1.03, "HSE06": -0.95, "DD-PBE0": -0.58, "HISS": -0.75, "HSE06, relaxed": -0.88}, {"member": "cell 3, site 149", "note": "Its own metals are InGa.", "r²SCAN": -0.74, "HSE06": -0.63, "DD-PBE0": -0.23, "HISS": -0.28, "HSE06, relaxed": -0.58}, {"member": "cell 3, site 88", "note": "Its own metals are In2Ga.", "r²SCAN": -1.13, "HSE06": -1.07, "DD-PBE0": -0.68, "HISS": -0.72, "HSE06, relaxed": -1.0}, {"member": "cell 4, site 108", "note": "Its own metals are In2Ga.", "r²SCAN": -0.7, "HSE06": -0.48, "DD-PBE0": -0.09, "HISS": -0.09, "HSE06, relaxed": -0.45}, {"member": "cell 4, site 131", "note": "Its own metals are In3.", "r²SCAN": -0.75, "HSE06": -0.54, "DD-PBE0": -0.15, "HISS": -0.18, "HSE06, relaxed": -0.53}, {"member": "cell 4, site 163", "note": "Its own metals are In2.", "r²SCAN": -1.33, "HSE06": -1.15, "DD-PBE0": -0.77, "HISS": -0.83, "HSE06, relaxed": -1.12}, {"member": "cell 4, site 91", "note": "Its own metals are In3.", "r²SCAN": -0.4, "HSE06": -0.32, "DD-PBE0": 0.06, "HISS": -0.03, "HSE06, relaxed": -0.29}, {"member": "cell 5, site 122", "note": "Its own metals are In2Ga.", "r²SCAN": -1.26, "HSE06": -1.13, "DD-PBE0": -0.74, "HISS": -0.81, "HSE06, relaxed": -1.1}, {"member": "cell 5, site 125", "note": "Its own metals are In2Ga.", "r²SCAN": -0.88, "HSE06": -0.73, "DD-PBE0": -0.34, "HISS": -0.35, "HSE06, relaxed": -0.69}, {"member": "cell 5, site 135", "note": "Its own metals are In3.", "r²SCAN": -0.76, "HSE06": -0.63, "DD-PBE0": -0.24, "HISS": -0.29, "HSE06, relaxed": -0.58}, {"member": "cell 5, site 99", "note": "Its own metals are InGa2.", "r²SCAN": -0.62, "HSE06": -0.44, "DD-PBE0": -0.05, "HISS": -0.05, "HSE06, relaxed": -0.42}, {"member": "cell 6, site 109", "note": "Its own metals are In2.", "r²SCAN": -0.94, "HSE06": -0.72, "DD-PBE0": -0.32, "HISS": -0.32, "HSE06, relaxed": -0.66}, {"member": "cell 6, site 122", "note": "Its own metals are In2Ga.", "r²SCAN": -1.14, "HSE06": -1.02, "DD-PBE0": -0.64, "HISS": -0.77, "HSE06, relaxed": -0.98}, {"member": "cell 6, site 76", "note": "Its own metals are InGa.", "r²SCAN": -0.68, "HSE06": -0.6, "DD-PBE0": -0.24, "HISS": -0.4, "HSE06, relaxed": -0.54}, {"member": "cell 6, site 79", "note": "Its own metals are InGa.", "r²SCAN": -0.76, "HSE06": -0.65, "DD-PBE0": -0.27, "HISS": -0.4, "HSE06, relaxed": -0.61}, {"member": "cell 7, site 116", "note": "Its own metals are InGa.", "r²SCAN": -0.92, "HSE06": -0.78, "DD-PBE0": -0.39, "HISS": -0.47, "HSE06, relaxed": -0.75}, {"member": "cell 7, site 133", "note": "Its own metals are InGa.", "r²SCAN": -0.62, "HSE06": -0.49, "DD-PBE0": -0.1, "HISS": -0.14, "HSE06, relaxed": -0.52}, {"member": "cell 7, site 74", "note": "Its own metals are In2.", "r²SCAN": -1.12, "HSE06": -0.92, "DD-PBE0": -0.53, "HISS": -0.59, "HSE06, relaxed": -0.89}, {"member": "cell 7, site 87", "note": "Its own metals are Ga2.", "r²SCAN": -0.56, "HSE06": -0.36, "DD-PBE0": 0.03, "HISS": 0.03, "HSE06, relaxed": -0.33}, {"member": "cell 8, site 135", "note": "Its own metals are Ga2.", "r²SCAN": -0.92, "HSE06": -0.75, "DD-PBE0": -0.36, "HISS": -0.37, "HSE06, relaxed": -0.71}, {"member": "cell 8, site 169", "note": "Its own metals are In2Ga.", "r²SCAN": -0.81, "HSE06": -0.61, "DD-PBE0": -0.21, "HISS": -0.2, "HSE06, relaxed": -0.58}, {"member": "cell 8, site 73", "note": "Its own metals are In3.", "r²SCAN": -0.68, "HSE06": -0.45, "DD-PBE0": -0.06, "HISS": -0.11, "HSE06, relaxed": -0.4}, {"member": "cell 8, site 88", "note": "Its own metals are InGa.", "r²SCAN": -1.24, "HSE06": -1.12, "DD-PBE0": -0.75, "HISS": -0.88, "HSE06, relaxed": -1.06}], "agreement": {"margin": 0.05, "all methods": {"on_each_member's_sign": {"agree": 29, "disagree": 1, "too_close_to_tell": 2}, "on_each_pair's_order": {"agree": 381, "disagree": 27, "too_close_to_tell": 88}}, "HSE06 against r²SCAN": {"on_each_member's_sign": {"agree": 32, "disagree": 0}, "on_each_pair's_order": {"agree": 412, "disagree": 3, "too_close_to_tell": 81}, "mean_difference": 0.147, "mean_absolute_difference_as_percent_of_the_mean_size": 16.2, "mean_absolute_difference_in_changes_between_members_as_percent_of_their_mean_size": 22.2}, "DD-PBE0 against r²SCAN": {"on_each_member's_sign": {"agree": 29, "disagree": 1, "too_close_to_tell": 2}, "on_each_pair's_order": {"agree": 412, "disagree": 7, "too_close_to_tell": 77}, "mean_difference": 0.534, "mean_absolute_difference_as_percent_of_the_mean_size": 58.9, "mean_absolute_difference_in_changes_between_members_as_percent_of_their_mean_size": 24.9}, "HISS against r²SCAN": {"on_each_member's_sign": {"agree": 29, "disagree": 0, "too_close_to_tell": 3}, "on_each_pair's_order": {"agree": 384, "disagree": 25, "too_close_to_tell": 87}, "mean_difference": 0.478, "mean_absolute_difference_as_percent_of_the_mean_size": 52.8, "mean_absolute_difference_in_changes_between_members_as_percent_of_their_mean_size": 46.3}, "HSE06, relaxed against r²SCAN": {"on_each_member's_sign": {"agree": 32, "disagree": 0}, "on_each_pair's_order": {"agree": 412, "disagree": 7, "too_close_to_tell": 77}, "mean_difference": 0.186, "mean_absolute_difference_as_percent_of_the_mean_size": 20.6, "mean_absolute_difference_in_changes_between_members_as_percent_of_their_mean_size": 22.1}}}, {"quantity": "the formation energy at charge −1, in eV", "methods_and_checks": ["Plane-wave PAW DFT, in periodic amorphous cells of about 72 metal atoms that a learned potential quenched and r²SCAN relaxed. r²SCAN found the structures, and the hybrids are single points there. DD-PBE0 has 1/ε∞ of exact exchange, and HISS is a double range-separated hybrid. \"HSE06, relaxed\" is no single point, but has each structure converged again in HSE06. At each charge DFT relaxed starting structures about the site, and for a full shell that stayed there a learned potential proposed more. The lowest form at the site was taken, which needn't be the lowest in the cell. Where hops were searched, it then settled, step by step, into any lower minimum that it reaches with its electrons kept, either over less than 0.2 eV or, if that minimum is no hop away, by a way no higher than its lowest hop. Values are for the settled form unless they say otherwise. H was searched throughout one sphere, of radius 3.5 Å about an O, so its forms lie at different places. At +1 it's a hydroxyl. At −1 it was searched as H⁻ on metal, and separately as a hydroxyl beside two electrons that metals trap within 4.2 Å of the H, and a level takes the lower of those in each method unless it says otherwise. That second search mostly began by drawing two metals together as the O between them made way. It had no learned potential, hops or settling, so how fast its form arises is unknown, and charge 0 wasn't started from it. A formation energy has the Fermi level at the conduction edge, counts O from ½O₂ and H from ½H₂ at rest, and has Kumagai and Oba's correction for a charge's images. A level (q/q′) is the Fermi level at which those charges tie. Levels are counted from the same method's conduction edge in the perfect cell, with its atoms at rest, so a negative one is in the gap and a positive one in the band. A site that has no such form, as one that traps nothing, has no value. From each method's conduction edge, 29 levels lay on average 0.57 eV higher in r²SCAN than in the RPA with G₀W₀'s edge, and 0.40 higher in HSE06 (19 and 14% of G₀W₀'s gap). DD-PBE0's and HISS's differed from the RPA's by 2 and 5% of it (root mean squares), though their gaps are 17% wider. In a larger sample r²SCAN's offset from the RPA was about 60% greater in Ga₂O₃ than in In-rich films, and HSE06's 35% (from seven and eight levels), so both probably understate a fall in levels with Ga. Shallow forms may ionise in a larger cell, and are commonest in films with little Ga. We found no measured thermodynamic level or formation energy of this defect in an amorphous film, so those and their trends with composition are unchecked. r²SCAN and HSE06 make H a shallow donor in crystalline ZnO, In₂O₃ and β-Ga₂O₃, as H or muonium is observed to be, while DD-PBE0 and HISS put its (+1/−1) level 0.3 eV under β-Ga₂O₃'s conduction edge. In dense amorphous InGaZnO₄ each method makes the lowest H⁺ stabler than the lowest H⁻ up to the conduction edge, in all eight cells, and in HSE06 no neutral atom was stable at any of 58 sites, as measured carriers and muons imply. A hydroxyl beside two trapped electrons, which was searched after that check, is stabler than the cell's lowest H⁺ at the edge in one of them in DD-PBE0 and HISS, and in none in r²SCAN or HSE06. With no bar set, H⁻'s filled level there (at the 50 or so sites where it stood out from the valence band) was on average 27% shallower in HSE06 than a measured state that grows with H but may be OH's, and 3 to 6% deeper in HISS and DD-PBE0. Five of hydrogen's harmonic wavenumbers in crystalline ZnO and In₂O₃ were 5.3% from measured ones in r²SCAN (root mean square, with the stretches' anharmonicity taken out), which just misses our bar of 5%. HSE06's gap of amorphous InGaZnO₄ is 21% under measured ones, and DD-PBE0's and HISS's are 8 to 9% over."], "members": [{"member": "cell 1, site 124", "r²SCAN": 0.51, "HSE06": 0.32, "DD-PBE0": -0.08, "HISS": 0.09, "HSE06, relaxed": 0.24}, {"member": "cell 1, site 140", "note": "Its trapped form is shallow in r²SCAN.", "r²SCAN": 1.65, "HSE06": 1.36, "DD-PBE0": 0.98, "HISS": 1.07, "HSE06, relaxed": 1.32}, {"member": "cell 1, site 163", "r²SCAN": 0.64, "HSE06": 0.34, "DD-PBE0": -0.06, "HISS": -0.03, "HSE06, relaxed": 0.3}, {"member": "cell 1, site 78", "r²SCAN": 0.85, "HSE06": 0.76, "DD-PBE0": 0.41, "HISS": 0.6, "HSE06, relaxed": 0.71}, {"member": "cell 2, site 102", "note": "Its defect led to a lower form of the cell.", "r²SCAN": 0.9, "HSE06": 0.71, "DD-PBE0": 0.33, "HISS": 0.46, "HSE06, relaxed": 0.66}, {"member": "cell 2, site 105", "r²SCAN": 0.94, "HSE06": 0.62, "DD-PBE0": 0.21, "HISS": 0.18}, {"member": "cell 2, site 133", "note": "Its trapped form is shallow in r²SCAN.", "r²SCAN": 0.78, "HSE06": 0.61, "DD-PBE0": 0.25, "HISS": 0.47, "HSE06, relaxed": 0.58}, {"member": "cell 2, site 170", "r²SCAN": 1.18, "HSE06": 1.02, "DD-PBE0": 0.61, "HISS": 0.65, "HSE06, relaxed": 0.96}, {"member": "cell 3, site 111", "r²SCAN": 1.16, "HSE06": 1.05, "DD-PBE0": 0.64, "HISS": 0.63, "HSE06, relaxed": 1.02}, {"member": "cell 3, site 133", "note": "Its trapped form is shallow in r²SCAN.", "r²SCAN": 0.85, "HSE06": 0.65, "DD-PBE0": 0.29, "HISS": 0.49, "HSE06, relaxed": 0.61}, {"member": "cell 3, site 149", "note": "Its trapped form is shallow in r²SCAN.", "r²SCAN": 0.83, "HSE06": 0.64, "DD-PBE0": 0.26, "HISS": 0.43, "HSE06, relaxed": 0.59}, {"member": "cell 3, site 88", "note": "Its trapped form is shallow in r²SCAN.", "r²SCAN": 1.01, "HSE06": 0.91, "DD-PBE0": 0.57, "HISS": 0.79, "HSE06, relaxed": 0.84}, {"member": "cell 4, site 108", "r²SCAN": 0.35, "HSE06": 0.3, "DD-PBE0": -0.06, "HISS": 0.2, "HSE06, relaxed": 0.25}, {"member": "cell 4, site 131", "r²SCAN": -0.04, "HSE06": -0.12, "DD-PBE0": -0.49, "HISS": -0.24}, {"member": "cell 4, site 163", "r²SCAN": -0.46, "HSE06": -0.61, "DD-PBE0": -0.99, "HISS": -0.82, "HSE06, relaxed": -0.65}, {"member": "cell 4, site 91", "r²SCAN": 1.43, "HSE06": 1.28, "DD-PBE0": 0.87, "HISS": 0.93, "HSE06, relaxed": 1.24}, {"member": "cell 5, site 122", "r²SCAN": 0.75, "HSE06": 0.58, "DD-PBE0": 0.21, "HISS": 0.51, "HSE06, relaxed": 0.56}, {"member": "cell 5, site 125", "note": "Its trapped form is shallow in r²SCAN.", "r²SCAN": 0.93, "HSE06": 0.73, "DD-PBE0": 0.39, "HISS": 0.74, "HSE06, relaxed": 0.66}, {"member": "cell 5, site 135", "note": "Its trapped form is shallow in r²SCAN.", "r²SCAN": 0.41, "HSE06": 0.2, "DD-PBE0": -0.15, "HISS": 0.11, "HSE06, relaxed": 0.16}, {"member": "cell 5, site 99", "r²SCAN": 1.12, "HSE06": 0.88, "DD-PBE0": 0.46, "HISS": 0.44, "HSE06, relaxed": 0.87}, {"member": "cell 6, site 109", "r²SCAN": 0.81, "HSE06": 0.58, "DD-PBE0": 0.23, "HISS": 0.45, "HSE06, relaxed": 0.54}, {"member": "cell 6, site 122", "r²SCAN": 1.15, "HSE06": 1.04, "DD-PBE0": 0.68, "HISS": 0.83, "HSE06, relaxed": 1.0}, {"member": "cell 6, site 76", "r²SCAN": 1.08, "HSE06": 0.94, "DD-PBE0": 0.58, "HISS": 0.83, "HSE06, relaxed": 0.9}, {"member": "cell 6, site 79", "r²SCAN": 0.62, "HSE06": 0.5, "DD-PBE0": 0.11, "HISS": 0.3, "HSE06, relaxed": 0.47}, {"member": "cell 7, site 116", "r²SCAN": 0.88, "HSE06": 0.6, "DD-PBE0": 0.2, "HISS": 0.29, "HSE06, relaxed": 0.55}, {"member": "cell 7, site 133", "note": "Its trapped form is shallow in r²SCAN.", "r²SCAN": 0.95, "HSE06": 0.78, "DD-PBE0": 0.4, "HISS": 0.52, "HSE06, relaxed": 0.75}, {"member": "cell 7, site 74", "r²SCAN": 0.37, "HSE06": 0.21, "DD-PBE0": -0.17, "HISS": 0.01, "HSE06, relaxed": 0.17}, {"member": "cell 7, site 87", "r²SCAN": 1.19, "HSE06": 0.99, "DD-PBE0": 0.54, "HISS": 0.39, "HSE06, relaxed": 0.96}, {"member": "cell 8, site 135", "note": "Its trapped form is shallow in r²SCAN.", "r²SCAN": 1.4, "HSE06": 1.33, "DD-PBE0": 0.96, "HISS": 1.11, "HSE06, relaxed": 1.29}, {"member": "cell 8, site 169", "r²SCAN": 1.14, "HSE06": 0.91, "DD-PBE0": 0.51, "HISS": 0.56, "HSE06, relaxed": 0.88}, {"member": "cell 8, site 73", "r²SCAN": 1.1, "HSE06": 0.95, "DD-PBE0": 0.57, "HISS": 0.78, "HSE06, relaxed": 0.9}, {"member": "cell 8, site 88", "r²SCAN": 1.13, "HSE06": 1.03, "DD-PBE0": 0.61, "HISS": 0.55, "HSE06, relaxed": 0.97}], "agreement": {"margin": 0.05, "all methods": {"on_each_member's_sign": {"agree": 26, "disagree": 5, "too_close_to_tell": 1}, "on_each_pair's_order": {"agree": 359, "disagree": 53, "too_close_to_tell": 84}}, "HSE06 against r²SCAN": {"on_each_member's_sign": {"agree": 31, "disagree": 0, "too_close_to_tell": 1}, "on_each_pair's_order": {"agree": 418, "disagree": 2, "too_close_to_tell": 76}, "mean_difference": -0.172, "mean_absolute_difference_as_percent_of_the_mean_size": 19.3, "mean_absolute_difference_in_changes_between_members_as_percent_of_their_mean_size": 17.3}, "DD-PBE0 against r²SCAN": {"on_each_member's_sign": {"agree": 26, "disagree": 5, "too_close_to_tell": 1}, "on_each_pair's_order": {"agree": 411, "disagree": 7, "too_close_to_tell": 78}, "mean_difference": -0.554, "mean_absolute_difference_as_percent_of_the_mean_size": 62.0, "mean_absolute_difference_in_changes_between_members_as_percent_of_their_mean_size": 20.0}, "HISS against r²SCAN": {"on_each_member's_sign": {"agree": 29, "disagree": 0, "too_close_to_tell": 3}, "on_each_pair's_order": {"agree": 361, "disagree": 49, "too_close_to_tell": 86}, "mean_difference": -0.415, "mean_absolute_difference_as_percent_of_the_mean_size": 46.5, "mean_absolute_difference_in_changes_between_members_as_percent_of_their_mean_size": 43.5}, "HSE06, relaxed against r²SCAN": {"on_each_member's_sign": {"agree": 30, "disagree": 0}, "on_each_pair's_order": {"agree": 369, "disagree": 1, "too_close_to_tell": 65}, "mean_difference": -0.214, "mean_absolute_difference_as_percent_of_the_mean_size": 23.2, "mean_absolute_difference_in_changes_between_members_as_percent_of_their_mean_size": 16.6}}}, {"quantity": "the level (+1/−1) from the conduction edge with H⁻ alone at −1, in eV", "methods_and_checks": ["Plane-wave PAW DFT, in periodic amorphous cells of about 72 metal atoms that a learned potential quenched and r²SCAN relaxed. r²SCAN found the structures, and the hybrids are single points there. DD-PBE0 has 1/ε∞ of exact exchange, and HISS is a double range-separated hybrid. \"HSE06, relaxed\" is no single point, but has each structure converged again in HSE06. At each charge DFT relaxed starting structures about the site, and for a full shell that stayed there a learned potential proposed more. The lowest form at the site was taken, which needn't be the lowest in the cell. Where hops were searched, it then settled, step by step, into any lower minimum that it reaches with its electrons kept, either over less than 0.2 eV or, if that minimum is no hop away, by a way no higher than its lowest hop. Values are for the settled form unless they say otherwise. H was searched throughout one sphere, of radius 3.5 Å about an O, so its forms lie at different places. At +1 it's a hydroxyl. At −1 it was searched as H⁻ on metal, and separately as a hydroxyl beside two electrons that metals trap within 4.2 Å of the H, and a level takes the lower of those in each method unless it says otherwise. That second search mostly began by drawing two metals together as the O between them made way. It had no learned potential, hops or settling, so how fast its form arises is unknown, and charge 0 wasn't started from it. A formation energy has the Fermi level at the conduction edge, counts O from ½O₂ and H from ½H₂ at rest, and has Kumagai and Oba's correction for a charge's images. A level (q/q′) is the Fermi level at which those charges tie. Levels are counted from the same method's conduction edge in the perfect cell, with its atoms at rest, so a negative one is in the gap and a positive one in the band. A site that has no such form, as one that traps nothing, has no value. From each method's conduction edge, 29 levels lay on average 0.57 eV higher in r²SCAN than in the RPA with G₀W₀'s edge, and 0.40 higher in HSE06 (19 and 14% of G₀W₀'s gap). DD-PBE0's and HISS's differed from the RPA's by 2 and 5% of it (root mean squares), though their gaps are 17% wider. In a larger sample r²SCAN's offset from the RPA was about 60% greater in Ga₂O₃ than in In-rich films, and HSE06's 35% (from seven and eight levels), so both probably understate a fall in levels with Ga. Shallow forms may ionise in a larger cell, and are commonest in films with little Ga. We found no measured thermodynamic level or formation energy of this defect in an amorphous film, so those and their trends with composition are unchecked. r²SCAN and HSE06 make H a shallow donor in crystalline ZnO, In₂O₃ and β-Ga₂O₃, as H or muonium is observed to be, while DD-PBE0 and HISS put its (+1/−1) level 0.3 eV under β-Ga₂O₃'s conduction edge. In dense amorphous InGaZnO₄ each method makes the lowest H⁺ stabler than the lowest H⁻ up to the conduction edge, in all eight cells, and in HSE06 no neutral atom was stable at any of 58 sites, as measured carriers and muons imply. A hydroxyl beside two trapped electrons, which was searched after that check, is stabler than the cell's lowest H⁺ at the edge in one of them in DD-PBE0 and HISS, and in none in r²SCAN or HSE06. With no bar set, H⁻'s filled level there (at the 50 or so sites where it stood out from the valence band) was on average 27% shallower in HSE06 than a measured state that grows with H but may be OH's, and 3 to 6% deeper in HISS and DD-PBE0. Five of hydrogen's harmonic wavenumbers in crystalline ZnO and In₂O₃ were 5.3% from measured ones in r²SCAN (root mean square, with the stretches' anharmonicity taken out), which just misses our bar of 5%. HSE06's gap of amorphous InGaZnO₄ is 21% under measured ones, and DD-PBE0's and HISS's are 8 to 9% over."], "members": [{"member": "cell 1, site 124", "r²SCAN": 1.33, "HSE06": 1.17, "DD-PBE0": 0.77, "HISS": 0.76, "HSE06, relaxed": 1.14}, {"member": "cell 1, site 140", "r²SCAN": 1.32, "HSE06": 1.18, "DD-PBE0": 0.78, "HISS": 0.81, "HSE06, relaxed": 1.14}, {"member": "cell 1, site 163", "r²SCAN": 1.43, "HSE06": 1.23, "DD-PBE0": 0.82, "HISS": 0.84, "HSE06, relaxed": 1.17}, {"member": "cell 1, site 78", "r²SCAN": 1.21, "HSE06": 1.03, "DD-PBE0": 0.61, "HISS": 0.54, "HSE06, relaxed": 0.99}, {"member": "cell 2, site 102", "note": "Its defect led to a lower form of the cell.", "r²SCAN": 1.15, "HSE06": 1.01, "DD-PBE0": 0.61, "HISS": 0.64, "HSE06, relaxed": 0.96}, {"member": "cell 2, site 105", "r²SCAN": 1.21, "HSE06": 1.07, "DD-PBE0": 0.67, "HISS": 0.71, "HSE06, relaxed": 1.03}, {"member": "cell 2, site 133", "r²SCAN": 1.07, "HSE06": 0.96, "DD-PBE0": 0.55, "HISS": 0.56, "HSE06, relaxed": 0.92}, {"member": "cell 2, site 170", "r²SCAN": 1.0, "HSE06": 0.89, "DD-PBE0": 0.49, "HISS": 0.59, "HSE06, relaxed": 0.79}, {"member": "cell 3, site 111", "r²SCAN": 1.04, "HSE06": 0.93, "DD-PBE0": 0.53, "HISS": 0.55, "HSE06, relaxed": 0.89}, {"member": "cell 3, site 133", "r²SCAN": 1.31, "HSE06": 1.22, "DD-PBE0": 0.83, "HISS": 0.96, "HSE06, relaxed": 1.17}, {"member": "cell 3, site 149", "r²SCAN": 0.85, "HSE06": 0.76, "DD-PBE0": 0.37, "HISS": 0.45, "HSE06, relaxed": 0.72}, {"member": "cell 3, site 88", "r²SCAN": 1.28, "HSE06": 1.18, "DD-PBE0": 0.78, "HISS": 0.8, "HSE06, relaxed": 1.12}, {"member": "cell 4, site 108", "r²SCAN": 1.1, "HSE06": 0.92, "DD-PBE0": 0.52, "HISS": 0.53, "HSE06, relaxed": 0.88}, {"member": "cell 4, site 131", "r²SCAN": 1.01, "HSE06": 0.83, "DD-PBE0": 0.43, "HISS": 0.45, "HSE06, relaxed": 0.81}, {"member": "cell 4, site 163", "r²SCAN": 1.0, "HSE06": 0.87, "DD-PBE0": 0.48, "HISS": 0.56, "HSE06, relaxed": 0.83}, {"member": "cell 4, site 91", "r²SCAN": 0.92, "HSE06": 0.8, "DD-PBE0": 0.4, "HISS": 0.48, "HSE06, relaxed": 0.77}, {"member": "cell 5, site 122", "r²SCAN": 1.32, "HSE06": 1.23, "DD-PBE0": 0.85, "HISS": 0.94, "HSE06, relaxed": 1.19}, {"member": "cell 5, site 125", "r²SCAN": 1.12, "HSE06": 1.0, "DD-PBE0": 0.59, "HISS": 0.63, "HSE06, relaxed": 0.96}, {"member": "cell 5, site 135", "r²SCAN": 0.89, "HSE06": 0.74, "DD-PBE0": 0.33, "HISS": 0.32, "HSE06, relaxed": 0.7}, {"member": "cell 5, site 99", "r²SCAN": 1.12, "HSE06": 0.96, "DD-PBE0": 0.57, "HISS": 0.6, "HSE06, relaxed": 0.94}, {"member": "cell 6, site 109", "r²SCAN": 1.02, "HSE06": 0.84, "DD-PBE0": 0.42, "HISS": 0.39, "HSE06, relaxed": 0.8}, {"member": "cell 6, site 122", "r²SCAN": 1.19, "HSE06": 1.09, "DD-PBE0": 0.7, "HISS": 0.8, "HSE06, relaxed": 1.04}, {"member": "cell 6, site 76", "r²SCAN": 1.06, "HSE06": 0.96, "DD-PBE0": 0.57, "HISS": 0.66, "HSE06, relaxed": 0.9}, {"member": "cell 6, site 79", "r²SCAN": 0.93, "HSE06": 0.8, "DD-PBE0": 0.4, "HISS": 0.43, "HSE06, relaxed": 0.76}, {"member": "cell 7, site 116", "r²SCAN": 1.08, "HSE06": 0.94, "DD-PBE0": 0.56, "HISS": 0.66, "HSE06, relaxed": 0.9}, {"member": "cell 7, site 133", "r²SCAN": 0.79, "HSE06": 0.67, "DD-PBE0": 0.27, "HISS": 0.33, "HSE06, relaxed": 0.67}, {"member": "cell 7, site 74", "r²SCAN": 1.18, "HSE06": 1.08, "DD-PBE0": 0.71, "HISS": 0.86, "HSE06, relaxed": 1.05}, {"member": "cell 7, site 87", "r²SCAN": 0.87, "HSE06": 0.68, "DD-PBE0": 0.26, "HISS": 0.18, "HSE06, relaxed": 0.65}, {"member": "cell 8, site 135", "r²SCAN": 1.28, "HSE06": 1.13, "DD-PBE0": 0.73, "HISS": 0.77, "HSE06, relaxed": 1.08}, {"member": "cell 8, site 169", "r²SCAN": 1.15, "HSE06": 1.0, "DD-PBE0": 0.6, "HISS": 0.63, "HSE06, relaxed": 0.97}, {"member": "cell 8, site 73", "r²SCAN": 0.93, "HSE06": 0.77, "DD-PBE0": 0.38, "HISS": 0.45, "HSE06, relaxed": 0.73}, {"member": "cell 8, site 88", "r²SCAN": 1.19, "HSE06": 1.08, "DD-PBE0": 0.68, "HISS": 0.71, "HSE06, relaxed": 1.02}], "agreement": {"margin": 0.05, "all methods": {"on_each_member's_sign": {"agree": 32, "disagree": 0}, "on_each_pair's_order": {"agree": 348, "disagree": 17, "too_close_to_tell": 131}}, "HSE06 against r²SCAN": {"on_each_member's_sign": {"agree": 32, "disagree": 0}, "on_each_pair's_order": {"agree": 390, "disagree": 0, "too_close_to_tell": 106}, "mean_difference": -0.135, "mean_absolute_difference_as_percent_of_the_mean_size": 12.2, "mean_absolute_difference_in_changes_between_members_as_percent_of_their_mean_size": 19.9}, "DD-PBE0 against r²SCAN": {"on_each_member's_sign": {"agree": 32, "disagree": 0}, "on_each_pair's_order": {"agree": 383, "disagree": 0, "too_close_to_tell": 113}, "mean_difference": -0.534, "mean_absolute_difference_as_percent_of_the_mean_size": 48.3, "mean_absolute_difference_in_changes_between_members_as_percent_of_their_mean_size": 24.3}, "HISS against r²SCAN": {"on_each_member's_sign": {"agree": 32, "disagree": 0}, "on_each_pair's_order": {"agree": 357, "disagree": 17, "too_close_to_tell": 122}, "mean_difference": -0.492, "mean_absolute_difference_as_percent_of_the_mean_size": 44.6, "mean_absolute_difference_in_changes_between_members_as_percent_of_their_mean_size": 52.5}, "HSE06, relaxed against r²SCAN": {"on_each_member's_sign": {"agree": 32, "disagree": 0}, "on_each_pair's_order": {"agree": 389, "disagree": 0, "too_close_to_tell": 107}, "mean_difference": -0.177, "mean_absolute_difference_as_percent_of_the_mean_size": 16.0, "mean_absolute_difference_in_changes_between_members_as_percent_of_their_mean_size": 19.8}}}, {"quantity": "the formation energy at charge −1 with H⁻ alone, in eV", "methods_and_checks": ["Plane-wave PAW DFT, in periodic amorphous cells of about 72 metal atoms that a learned potential quenched and r²SCAN relaxed. r²SCAN found the structures, and the hybrids are single points there. DD-PBE0 has 1/ε∞ of exact exchange, and HISS is a double range-separated hybrid. \"HSE06, relaxed\" is no single point, but has each structure converged again in HSE06. At each charge DFT relaxed starting structures about the site, and for a full shell that stayed there a learned potential proposed more. The lowest form at the site was taken, which needn't be the lowest in the cell. Where hops were searched, it then settled, step by step, into any lower minimum that it reaches with its electrons kept, either over less than 0.2 eV or, if that minimum is no hop away, by a way no higher than its lowest hop. Values are for the settled form unless they say otherwise. H was searched throughout one sphere, of radius 3.5 Å about an O, so its forms lie at different places. At +1 it's a hydroxyl. At −1 it was searched as H⁻ on metal, and separately as a hydroxyl beside two electrons that metals trap within 4.2 Å of the H, and a level takes the lower of those in each method unless it says otherwise. That second search mostly began by drawing two metals together as the O between them made way. It had no learned potential, hops or settling, so how fast its form arises is unknown, and charge 0 wasn't started from it. A formation energy has the Fermi level at the conduction edge, counts O from ½O₂ and H from ½H₂ at rest, and has Kumagai and Oba's correction for a charge's images. A level (q/q′) is the Fermi level at which those charges tie. Levels are counted from the same method's conduction edge in the perfect cell, with its atoms at rest, so a negative one is in the gap and a positive one in the band. A site that has no such form, as one that traps nothing, has no value. From each method's conduction edge, 29 levels lay on average 0.57 eV higher in r²SCAN than in the RPA with G₀W₀'s edge, and 0.40 higher in HSE06 (19 and 14% of G₀W₀'s gap). DD-PBE0's and HISS's differed from the RPA's by 2 and 5% of it (root mean squares), though their gaps are 17% wider. In a larger sample r²SCAN's offset from the RPA was about 60% greater in Ga₂O₃ than in In-rich films, and HSE06's 35% (from seven and eight levels), so both probably understate a fall in levels with Ga. Shallow forms may ionise in a larger cell, and are commonest in films with little Ga. We found no measured thermodynamic level or formation energy of this defect in an amorphous film, so those and their trends with composition are unchecked. r²SCAN and HSE06 make H a shallow donor in crystalline ZnO, In₂O₃ and β-Ga₂O₃, as H or muonium is observed to be, while DD-PBE0 and HISS put its (+1/−1) level 0.3 eV under β-Ga₂O₃'s conduction edge. In dense amorphous InGaZnO₄ each method makes the lowest H⁺ stabler than the lowest H⁻ up to the conduction edge, in all eight cells, and in HSE06 no neutral atom was stable at any of 58 sites, as measured carriers and muons imply. A hydroxyl beside two trapped electrons, which was searched after that check, is stabler than the cell's lowest H⁺ at the edge in one of them in DD-PBE0 and HISS, and in none in r²SCAN or HSE06. With no bar set, H⁻'s filled level there (at the 50 or so sites where it stood out from the valence band) was on average 27% shallower in HSE06 than a measured state that grows with H but may be OH's, and 3 to 6% deeper in HISS and DD-PBE0. Five of hydrogen's harmonic wavenumbers in crystalline ZnO and In₂O₃ were 5.3% from measured ones in r²SCAN (root mean square, with the stretches' anharmonicity taken out), which just misses our bar of 5%. HSE06's gap of amorphous InGaZnO₄ is 21% under measured ones, and DD-PBE0's and HISS's are 8 to 9% over."], "members": [{"member": "cell 1, site 124", "note": "Its own metals are InGa.", "r²SCAN": 1.38, "HSE06": 1.17, "DD-PBE0": 0.74, "HISS": 0.64, "HSE06, relaxed": 1.13}, {"member": "cell 1, site 140", "note": "Its own metals are InGa.", "r²SCAN": 1.99, "HSE06": 1.74, "DD-PBE0": 1.31, "HISS": 1.23, "HSE06, relaxed": 1.69}, {"member": "cell 1, site 163", "note": "Its own metals are InGa.", "r²SCAN": 1.6, "HSE06": 1.38, "DD-PBE0": 0.95, "HISS": 0.92, "HSE06, relaxed": 1.3}, {"member": "cell 1, site 78", "note": "Its own metals are InGa.", "r²SCAN": 1.45, "HSE06": 1.21, "DD-PBE0": 0.77, "HISS": 0.6, "HSE06, relaxed": 1.16}, {"member": "cell 2, site 102", "note": "Its own metals are In2Ga. Its defect led to a lower form of the cell.", "r²SCAN": 1.35, "HSE06": 1.2, "DD-PBE0": 0.79, "HISS": 0.81, "HSE06, relaxed": 1.16}, {"member": "cell 2, site 105", "note": "Its own metals are InGa.", "r²SCAN": 1.36, "HSE06": 1.21, "DD-PBE0": 0.79, "HISS": 0.75, "HSE06, relaxed": 1.17}, {"member": "cell 2, site 133", "note": "Its own metals are Ga2.", "r²SCAN": 1.05, "HSE06": 1.01, "DD-PBE0": 0.62, "HISS": 0.72, "HSE06, relaxed": 0.99}, {"member": "cell 2, site 170", "note": "Its own metals are Ga.", "r²SCAN": 1.18, "HSE06": 1.19, "DD-PBE0": 0.81, "HISS": 1.02, "HSE06, relaxed": 1.06}, {"member": "cell 3, site 111", "note": "Its own metals are InGa.", "r²SCAN": 1.16, "HSE06": 1.05, "DD-PBE0": 0.64, "HISS": 0.63, "HSE06, relaxed": 1.02}, {"member": "cell 3, site 133", "note": "Its own metals are In.", "r²SCAN": 1.59, "HSE06": 1.49, "DD-PBE0": 1.09, "HISS": 1.18, "HSE06, relaxed": 1.46}, {"member": "cell 3, site 149", "note": "Its own metals are In2.", "r²SCAN": 0.96, "HSE06": 0.89, "DD-PBE0": 0.5, "HISS": 0.63, "HSE06, relaxed": 0.86}, {"member": "cell 3, site 88", "note": "Its own metals are InGa.", "r²SCAN": 1.43, "HSE06": 1.29, "DD-PBE0": 0.88, "HISS": 0.88, "HSE06, relaxed": 1.25}, {"member": "cell 4, site 108", "note": "Its own metals are InGa.", "r²SCAN": 1.5, "HSE06": 1.36, "DD-PBE0": 0.95, "HISS": 0.98, "HSE06, relaxed": 1.32}, {"member": "cell 4, site 131", "note": "Its own metals are In.", "r²SCAN": 1.28, "HSE06": 1.12, "DD-PBE0": 0.71, "HISS": 0.73, "HSE06, relaxed": 1.09}, {"member": "cell 4, site 163", "note": "Its own metals are In2.", "r²SCAN": 0.66, "HSE06": 0.58, "DD-PBE0": 0.19, "HISS": 0.3, "HSE06, relaxed": 0.54}, {"member": "cell 4, site 91", "note": "Its own metals are In2.", "r²SCAN": 1.43, "HSE06": 1.29, "DD-PBE0": 0.87, "HISS": 0.93, "HSE06, relaxed": 1.25}, {"member": "cell 5, site 122", "note": "Its own metals are Ga2.", "r²SCAN": 1.39, "HSE06": 1.34, "DD-PBE0": 0.95, "HISS": 1.08, "HSE06, relaxed": 1.29}, {"member": "cell 5, site 125", "note": "Its own metals are In2.", "r²SCAN": 1.36, "HSE06": 1.26, "DD-PBE0": 0.85, "HISS": 0.9, "HSE06, relaxed": 1.22}, {"member": "cell 5, site 135", "note": "Its own metals are InGa.", "r²SCAN": 1.03, "HSE06": 0.85, "DD-PBE0": 0.42, "HISS": 0.34, "HSE06, relaxed": 0.82}, {"member": "cell 5, site 99", "note": "Its own metals are InGa.", "r²SCAN": 1.62, "HSE06": 1.49, "DD-PBE0": 1.09, "HISS": 1.14, "HSE06, relaxed": 1.45}, {"member": "cell 6, site 109", "note": "Its own metals are InGa.", "r²SCAN": 1.1, "HSE06": 0.96, "DD-PBE0": 0.52, "HISS": 0.46, "HSE06, relaxed": 0.93}, {"member": "cell 6, site 122", "note": "Its own metals are In2.", "r²SCAN": 1.24, "HSE06": 1.16, "DD-PBE0": 0.75, "HISS": 0.83, "HSE06, relaxed": 1.11}, {"member": "cell 6, site 76", "note": "Its own metals are In.", "r²SCAN": 1.45, "HSE06": 1.31, "DD-PBE0": 0.9, "HISS": 0.92, "HSE06, relaxed": 1.26}, {"member": "cell 6, site 79", "note": "Its own metals are In2.", "r²SCAN": 1.1, "HSE06": 0.95, "DD-PBE0": 0.52, "HISS": 0.47, "HSE06, relaxed": 0.92}, {"member": "cell 7, site 116", "note": "Its own metals are In2.", "r²SCAN": 1.25, "HSE06": 1.11, "DD-PBE0": 0.72, "HISS": 0.86, "HSE06, relaxed": 1.05}, {"member": "cell 7, site 133", "note": "Its own metals are In.", "r²SCAN": 0.97, "HSE06": 0.85, "DD-PBE0": 0.44, "HISS": 0.52, "HSE06, relaxed": 0.82}, {"member": "cell 7, site 74", "note": "Its own metals are InGa.", "r²SCAN": 1.25, "HSE06": 1.25, "DD-PBE0": 0.88, "HISS": 1.14, "HSE06, relaxed": 1.21}, {"member": "cell 7, site 87", "note": "Its own metals are Ga.", "r²SCAN": 1.19, "HSE06": 0.99, "DD-PBE0": 0.54, "HISS": 0.39, "HSE06, relaxed": 0.96}, {"member": "cell 8, site 135", "note": "Its own metals are In2Ga.", "r²SCAN": 1.63, "HSE06": 1.51, "DD-PBE0": 1.1, "HISS": 1.17, "HSE06, relaxed": 1.46}, {"member": "cell 8, site 169", "note": "Its own metals are InGa.", "r²SCAN": 1.48, "HSE06": 1.39, "DD-PBE0": 0.99, "HISS": 1.07, "HSE06, relaxed": 1.36}, {"member": "cell 8, site 73", "note": "Its own metals are Ga2.", "r²SCAN": 1.17, "HSE06": 1.09, "DD-PBE0": 0.7, "HISS": 0.79, "HSE06, relaxed": 1.06}, {"member": "cell 8, site 88", "note": "Its own metals are InGa.", "r²SCAN": 1.13, "HSE06": 1.03, "DD-PBE0": 0.61, "HISS": 0.55, "HSE06, relaxed": 0.97}], "agreement": {"margin": 0.05, "all methods": {"on_each_member's_sign": {"agree": 32, "disagree": 0}, "on_each_pair's_order": {"agree": 341, "disagree": 60, "too_close_to_tell": 95}}, "HSE06 against r²SCAN": {"on_each_member's_sign": {"agree": 32, "disagree": 0}, "on_each_pair's_order": {"agree": 397, "disagree": 4, "too_close_to_tell": 95}, "mean_difference": -0.125, "mean_absolute_difference_as_percent_of_the_mean_size": 9.7, "mean_absolute_difference_in_changes_between_members_as_percent_of_their_mean_size": 24.6}, "DD-PBE0 against r²SCAN": {"on_each_member's_sign": {"agree": 32, "disagree": 0}, "on_each_pair's_order": {"agree": 387, "disagree": 13, "too_close_to_tell": 96}, "mean_difference": -0.536, "mean_absolute_difference_as_percent_of_the_mean_size": 41.1, "mean_absolute_difference_in_changes_between_members_as_percent_of_their_mean_size": 31.3}, "HISS against r²SCAN": {"on_each_member's_sign": {"agree": 32, "disagree": 0}, "on_each_pair's_order": {"agree": 343, "disagree": 60, "too_close_to_tell": 93}, "mean_difference": -0.505, "mean_absolute_difference_as_percent_of_the_mean_size": 38.7, "mean_absolute_difference_in_changes_between_members_as_percent_of_their_mean_size": 69.0}, "HSE06, relaxed against r²SCAN": {"on_each_member's_sign": {"agree": 32, "disagree": 0}, "on_each_pair's_order": {"agree": 397, "disagree": 4, "too_close_to_tell": 95}, "mean_difference": -0.168, "mean_absolute_difference_as_percent_of_the_mean_size": 12.9, "mean_absolute_difference_in_changes_between_members_as_percent_of_their_mean_size": 24.4}}}, {"quantity": "the energy at charge −1 of the hydroxyl beside trapped electrons, over H⁻'s, in eV", "methods_and_checks": ["Plane-wave PAW DFT, in periodic amorphous cells of about 72 metal atoms that a learned potential quenched and r²SCAN relaxed. r²SCAN found the structures, and the hybrids are single points there. DD-PBE0 has 1/ε∞ of exact exchange, and HISS is a double range-separated hybrid. \"HSE06, relaxed\" is no single point, but has each structure converged again in HSE06. At each charge DFT relaxed starting structures about the site, and for a full shell that stayed there a learned potential proposed more. The lowest form at the site was taken, which needn't be the lowest in the cell. Where hops were searched, it then settled, step by step, into any lower minimum that it reaches with its electrons kept, either over less than 0.2 eV or, if that minimum is no hop away, by a way no higher than its lowest hop. Values are for the settled form unless they say otherwise. H was searched throughout one sphere, of radius 3.5 Å about an O, so its forms lie at different places. At +1 it's a hydroxyl. At −1 it was searched as H⁻ on metal, and separately as a hydroxyl beside two electrons that metals trap within 4.2 Å of the H, and a level takes the lower of those in each method unless it says otherwise. That second search mostly began by drawing two metals together as the O between them made way. It had no learned potential, hops or settling, so how fast its form arises is unknown, and charge 0 wasn't started from it. A formation energy has the Fermi level at the conduction edge, counts O from ½O₂ and H from ½H₂ at rest, and has Kumagai and Oba's correction for a charge's images. A level (q/q′) is the Fermi level at which those charges tie. Levels are counted from the same method's conduction edge in the perfect cell, with its atoms at rest, so a negative one is in the gap and a positive one in the band. A site that has no such form, as one that traps nothing, has no value. From each method's conduction edge, 29 levels lay on average 0.57 eV higher in r²SCAN than in the RPA with G₀W₀'s edge, and 0.40 higher in HSE06 (19 and 14% of G₀W₀'s gap). DD-PBE0's and HISS's differed from the RPA's by 2 and 5% of it (root mean squares), though their gaps are 17% wider. In a larger sample r²SCAN's offset from the RPA was about 60% greater in Ga₂O₃ than in In-rich films, and HSE06's 35% (from seven and eight levels), so both probably understate a fall in levels with Ga. Shallow forms may ionise in a larger cell, and are commonest in films with little Ga. We found no measured thermodynamic level or formation energy of this defect in an amorphous film, so those and their trends with composition are unchecked. r²SCAN and HSE06 make H a shallow donor in crystalline ZnO, In₂O₃ and β-Ga₂O₃, as H or muonium is observed to be, while DD-PBE0 and HISS put its (+1/−1) level 0.3 eV under β-Ga₂O₃'s conduction edge. In dense amorphous InGaZnO₄ each method makes the lowest H⁺ stabler than the lowest H⁻ up to the conduction edge, in all eight cells, and in HSE06 no neutral atom was stable at any of 58 sites, as measured carriers and muons imply. A hydroxyl beside two trapped electrons, which was searched after that check, is stabler than the cell's lowest H⁺ at the edge in one of them in DD-PBE0 and HISS, and in none in r²SCAN or HSE06. With no bar set, H⁻'s filled level there (at the 50 or so sites where it stood out from the valence band) was on average 27% shallower in HSE06 than a measured state that grows with H but may be OH's, and 3 to 6% deeper in HISS and DD-PBE0. Five of hydrogen's harmonic wavenumbers in crystalline ZnO and In₂O₃ were 5.3% from measured ones in r²SCAN (root mean square, with the stretches' anharmonicity taken out), which just misses our bar of 5%. HSE06's gap of amorphous InGaZnO₄ is 21% under measured ones, and DD-PBE0's and HISS's are 8 to 9% over."], "members": [{"member": "cell 1, site 124", "r²SCAN": -0.87, "HSE06": -0.85, "DD-PBE0": -0.81, "HISS": -0.55, "HSE06, relaxed": -0.89}, {"member": "cell 1, site 140", "note": "Its trapped form is shallow in r²SCAN.", "r²SCAN": -0.34, "HSE06": -0.38, "DD-PBE0": -0.33, "HISS": -0.16, "HSE06, relaxed": -0.37}, {"member": "cell 1, site 163", "r²SCAN": -0.95, "HSE06": -1.04, "DD-PBE0": -1.01, "HISS": -0.95, "HSE06, relaxed": -1.0}, {"member": "cell 1, site 78", "r²SCAN": -0.6, "HSE06": -0.45, "DD-PBE0": -0.36, "HISS": 0.12, "HSE06, relaxed": -0.45}, {"member": "cell 2, site 102", "note": "Its defect led to a lower form of the cell.", "r²SCAN": -0.45, "HSE06": -0.49, "DD-PBE0": -0.46, "HISS": -0.35, "HSE06, relaxed": -0.5}, {"member": "cell 2, site 105", "r²SCAN": -0.42, "HSE06": -0.59, "DD-PBE0": -0.58, "HISS": -0.57}, {"member": "cell 2, site 133", "note": "Its trapped form is shallow in r²SCAN.", "r²SCAN": -0.28, "HSE06": -0.41, "DD-PBE0": -0.37, "HISS": -0.25, "HSE06, relaxed": -0.41}, {"member": "cell 2, site 170", "r²SCAN": 0.13, "HSE06": -0.17, "DD-PBE0": -0.2, "HISS": -0.38, "HSE06, relaxed": -0.1}, {"member": "cell 3, site 111", "r²SCAN": 0.19, "HSE06": 0.15, "DD-PBE0": 0.17, "HISS": 0.25, "HSE06, relaxed": 0.15}, {"member": "cell 3, site 133", "note": "Its trapped form is shallow in r²SCAN.", "r²SCAN": -0.74, "HSE06": -0.84, "DD-PBE0": -0.8, "HISS": -0.69, "HSE06, relaxed": -0.85}, {"member": "cell 3, site 149", "note": "Its trapped form is shallow in r²SCAN.", "r²SCAN": -0.13, "HSE06": -0.26, "DD-PBE0": -0.24, "HISS": -0.2, "HSE06, relaxed": -0.28}, {"member": "cell 3, site 88", "note": "Its trapped form is shallow in r²SCAN.", "r²SCAN": -0.42, "HSE06": -0.38, "DD-PBE0": -0.31, "HISS": -0.09, "HSE06, relaxed": -0.41}, {"member": "cell 4, site 108", "r²SCAN": -1.15, "HSE06": -1.05, "DD-PBE0": -1.01, "HISS": -0.78, "HSE06, relaxed": -1.07}, {"member": "cell 4, site 131", "r²SCAN": -1.32, "HSE06": -1.24, "DD-PBE0": -1.2, "HISS": -0.97}, {"member": "cell 4, site 163", "r²SCAN": -1.12, "HSE06": -1.19, "DD-PBE0": -1.18, "HISS": -1.12, "HSE06, relaxed": -1.19}, {"member": "cell 4, site 91", "note": "Its trapped form is shallow in r²SCAN.", "r²SCAN": 0.07, "HSE06": -0.01, "DD-PBE0": 0.04, "HISS": 0.22, "HSE06, relaxed": -0.01}, {"member": "cell 5, site 122", "r²SCAN": -0.65, "HSE06": -0.75, "DD-PBE0": -0.74, "HISS": -0.56, "HSE06, relaxed": -0.72}, {"member": "cell 5, site 125", "note": "Its trapped form is shallow in r²SCAN.", "r²SCAN": -0.43, "HSE06": -0.53, "DD-PBE0": -0.46, "HISS": -0.16, "HSE06, relaxed": -0.56}, {"member": "cell 5, site 135", "note": "Its trapped form is shallow in r²SCAN.", "r²SCAN": -0.62, "HSE06": -0.65, "DD-PBE0": -0.57, "HISS": -0.23, "HSE06, relaxed": -0.66}, {"member": "cell 5, site 99", "r²SCAN": -0.51, "HSE06": -0.61, "DD-PBE0": -0.62, "HISS": -0.7, "HSE06, relaxed": -0.58}, {"member": "cell 6, site 109", "r²SCAN": -0.29, "HSE06": -0.37, "DD-PBE0": -0.3, "HISS": -0.01, "HSE06, relaxed": -0.39}, {"member": "cell 6, site 122", "r²SCAN": -0.09, "HSE06": -0.12, "DD-PBE0": -0.08, "HISS": 0.06, "HSE06, relaxed": -0.11}, {"member": "cell 6, site 76", "r²SCAN": -0.38, "HSE06": -0.37, "DD-PBE0": -0.32, "HISS": -0.1, "HSE06, relaxed": -0.36}, {"member": "cell 6, site 79", "r²SCAN": -0.48, "HSE06": -0.45, "DD-PBE0": -0.41, "HISS": -0.17, "HSE06, relaxed": -0.45}, {"member": "cell 7, site 116", "r²SCAN": -0.37, "HSE06": -0.52, "DD-PBE0": -0.52, "HISS": -0.57, "HSE06, relaxed": -0.5}, {"member": "cell 7, site 133", "note": "Its trapped form is shallow in r²SCAN.", "r²SCAN": -0.02, "HSE06": -0.07, "DD-PBE0": -0.04, "HISS": 0.06, "HSE06, relaxed": -0.08}, {"member": "cell 7, site 74", "r²SCAN": -0.88, "HSE06": -1.03, "DD-PBE0": -1.06, "HISS": -1.12, "HSE06, relaxed": -1.05}, {"member": "cell 7, site 87", "r²SCAN": 0.05, "HSE06": 0.13, "DD-PBE0": 0.2, "HISS": 0.59, "HSE06, relaxed": 0.12}, {"member": "cell 8, site 135", "note": "Its trapped form is shallow in r²SCAN.", "r²SCAN": -0.23, "HSE06": -0.18, "DD-PBE0": -0.14, "HISS": -0.07, "HSE06, relaxed": -0.17}, {"member": "cell 8, site 169", "r²SCAN": -0.34, "HSE06": -0.48, "DD-PBE0": -0.49, "HISS": -0.51, "HSE06, relaxed": -0.48}, {"member": "cell 8, site 73", "r²SCAN": -0.07, "HSE06": -0.15, "DD-PBE0": -0.12, "HISS": -0.01, "HSE06, relaxed": -0.15}, {"member": "cell 8, site 88", "note": "Its trapped form is shallow in r²SCAN.", "r²SCAN": 0.19, "HSE06": 0.09, "DD-PBE0": 0.16, "HISS": 0.4, "HSE06, relaxed": 0.05}], "agreement": {"margin": 0.05, "all methods": {"on_each_member's_sign": {"agree": 23, "disagree": 4, "too_close_to_tell": 5}, "on_each_pair's_order": {"agree": 365, "disagree": 69, "too_close_to_tell": 62}}, "HSE06 against r²SCAN": {"on_each_member's_sign": {"agree": 28, "disagree": 1, "too_close_to_tell": 3}, "on_each_pair's_order": {"agree": 421, "disagree": 11, "too_close_to_tell": 64}, "mean_difference": -0.0544, "mean_absolute_difference_as_percent_of_the_mean_size": 19.4, "mean_absolute_difference_in_changes_between_members_as_percent_of_their_mean_size": 22.9}, "DD-PBE0 against r²SCAN": {"on_each_member's_sign": {"agree": 28, "disagree": 1, "too_close_to_tell": 3}, "on_each_pair's_order": {"agree": 415, "disagree": 20, "too_close_to_tell": 61}, "mean_difference": -0.02, "mean_absolute_difference_as_percent_of_the_mean_size": 19.4, "mean_absolute_difference_in_changes_between_members_as_percent_of_their_mean_size": 28.4}, "HISS against r²SCAN": {"on_each_member's_sign": {"agree": 25, "disagree": 3, "too_close_to_tell": 4}, "on_each_pair's_order": {"agree": 371, "disagree": 67, "too_close_to_tell": 58}, "mean_difference": 0.123, "mean_absolute_difference_as_percent_of_the_mean_size": 47.4, "mean_absolute_difference_in_changes_between_members_as_percent_of_their_mean_size": 61.6}, "HSE06, relaxed against r²SCAN": {"on_each_member's_sign": {"agree": 25, "disagree": 1, "too_close_to_tell": 4}, "on_each_pair's_order": {"agree": 371, "disagree": 7, "too_close_to_tell": 57}, "mean_difference": -0.0563, "mean_absolute_difference_as_percent_of_the_mean_size": 19.4, "mean_absolute_difference_in_changes_between_members_as_percent_of_their_mean_size": 22.0}}}, {"quantity": "the barrier of the lowest hop found at charge +1 (the proton moves to another O), in eV", "methods_and_checks": ["Plane-wave PAW DFT, in periodic amorphous cells of about 72 metal atoms that a learned potential quenched and r²SCAN relaxed. r²SCAN found the structures, and the hybrids are single points there. DD-PBE0 has 1/ε∞ of exact exchange, and HISS is a double range-separated hybrid. \"HSE06, relaxed\" is no single point, but has each structure converged again in HSE06. At each charge DFT relaxed starting structures about the site, and for a full shell that stayed there a learned potential proposed more. The lowest form at the site was taken, which needn't be the lowest in the cell. Where hops were searched, it then settled, step by step, into any lower minimum that it reaches with its electrons kept, either over less than 0.2 eV or, if that minimum is no hop away, by a way no higher than its lowest hop. Values are for the settled form unless they say otherwise. H was searched throughout one sphere, of radius 3.5 Å about an O, so its forms lie at different places. At +1 it's a hydroxyl. At −1 it was searched as H⁻ on metal, and separately as a hydroxyl beside two electrons that metals trap within 4.2 Å of the H, and a level takes the lower of those in each method unless it says otherwise. That second search mostly began by drawing two metals together as the O between them made way. It had no learned potential, hops or settling, so how fast its form arises is unknown, and charge 0 wasn't started from it. A hop moves an O or H by over 1.5 Å to another site, or changes what an H is bonded to. It keeps any trapped electrons at every minimum and saddle on its way, and in r²SCAN has a barrier back of at least 0.15 eV. Its barrier is r²SCAN's highest saddle over the start, with no zero-point energy or correction for images. Where it has several, those within 0.1 eV of that one were tested too, and some lower ones, as where its prefactor is large. Its rate adds the waiting time over any of them that lengthens the wait by a quarter or more in some method. An untested one may still be the slowest. A rate is along that one way, and counts no time in any minimum but the start. A hop's end may fall further. A single hop may be undone, so these aren't the activation energies of diffusion. A hop is a site's lowest of its sort in r²SCAN, even where the defect would sooner ionise. A site has no value where none of that sort was converged, and may have none where its search suggests a lower one, so those that have one needn't be typical. Nor has it one in a method in which the hop is shallow, with a filled level at its start or a counted saddle over the conduction edge or within 0.3 eV of it. Against the RPA at the same structures, 36 barriers of defects with H were on average 12% lower in r²SCAN, and 7 to 8% in HSE06 and DD-PBE0, while HISS's scattered by 12%. For 24 of bare vacancies, the root mean square difference was 5% in HSE06 and DD-PBE0, 10% in r²SCAN and 14% in HISS. Converged again in cells eight times as large, in r²SCAN at the lower cutoff, 61 barriers moved by 0.10 eV (root mean square; 12% of their mean), and most where the defect rearranges the film widely. Nine more had saddles whose filled level lay over r²SCAN's conduction edge or within 0.3 eV of it, and at least four of those ionised. Even with their electrons kept at the defect, the nine fell by 25% on average (17% in HSE06 at those structures), and two by over 75%. We found no measurement of single hops in a film, or of H⁻'s, so only H⁺'s long-range diffusion was tested. For H⁺ in crystalline In₂O₃, HSE06's diffusivity at 450 °C was 6 times the measured one, within our bar of 30 times, but its activation energy was 44% (0.21 eV) too high, which misses our bar of 25%. In amorphous InGaZnO₄, HSE06's diffusivity (a geometric mean of eight cells) was off from four measured ones by a factor of 12 (from the logarithms' root mean square), within the bar of 30, being about 12 times too low at 100 °C and 19 times too high at 400. Its activation energy was 54% (0.44 eV) over the slope through those four, which misses the bar of 25%, and the other methods' were 46 to 68% over. The search was widened after the first comparison, in which HSE06 had a factor of 14 and 61%. The four are from one study, by way of a later paper's figure, of films rich in H whose ratio we took to be 1:1:1, and don't lie on one line: deuterium's slope up to 200 °C is 0.89 eV, and H's from 300 °C is 1.29. In crystalline ZnO, where we set no bar as measured slopes disagree, HSE06's diffusivity at 300 °C was about 85 times two measured ones, which traps may lower. Models of films' anneals and transistors' drift that were built on like calculations have missed their tests against measurements."], "members": [{"member": "cell 1, site 124", "note": "Its own metals are InGa.", "r²SCAN": 0.58, "HSE06": 0.47, "DD-PBE0": 0.45, "HISS": 0.35, "HSE06, relaxed": 0.48}, {"member": "cell 1, site 140", "note": "Its own metals are InGa2.", "r²SCAN": 0.36, "HSE06": 0.48, "DD-PBE0": 0.5, "HISS": 0.61, "HSE06, relaxed": 0.48}, {"member": "cell 1, site 163", "note": "Its own metals are In3.", "r²SCAN": 1.13, "HSE06": 1.12, "DD-PBE0": 1.13, "HISS": 1.2, "HSE06, relaxed": 1.1}, {"member": "cell 2, site 102", "note": "Its own metals are In2Ga. Its defect led to a lower form of the cell.", "r²SCAN": 0.57, "HSE06": 0.56, "DD-PBE0": 0.56, "HISS": 0.56, "HSE06, relaxed": 0.56}, {"member": "cell 2, site 105", "note": "Its own metals are In2Ga.", "r²SCAN": 0.57, "HSE06": 0.6, "DD-PBE0": 0.62, "HISS": 0.68, "HSE06, relaxed": 0.62}, {"member": "cell 2, site 133", "note": "Its own metals are In2.", "r²SCAN": 1.18, "HSE06": 1.23, "DD-PBE0": 1.24, "HISS": 1.29, "HSE06, relaxed": 1.21}, {"member": "cell 2, site 170", "note": "Its own metals are In2Ga.", "r²SCAN": 0.72, "HSE06": 0.62, "DD-PBE0": 0.61, "HISS": 0.57, "HSE06, relaxed": 0.63}, {"member": "cell 3, site 111", "note": "Its own metals are In2Ga.", "r²SCAN": 0.57, "HSE06": 0.56, "DD-PBE0": 0.55, "HISS": 0.55, "HSE06, relaxed": 0.56}, {"member": "cell 3, site 133", "note": "Its own metals are In2.", "r²SCAN": 0.33, "HSE06": 0.35, "DD-PBE0": 0.36, "HISS": 0.45, "HSE06, relaxed": 0.34}, {"member": "cell 3, site 149", "note": "Its own metals are InGa.", "r²SCAN": 0.28, "HSE06": 0.36, "DD-PBE0": 0.37, "HISS": 0.43, "HSE06, relaxed": 0.35}, {"member": "cell 4, site 108", "note": "Its own metals are In2Ga.", "r²SCAN": 0.69, "HSE06": 0.73, "DD-PBE0": 0.75, "HISS": 0.84, "HSE06, relaxed": 0.73}, {"member": "cell 4, site 131", "note": "Its own metals are In3.", "r²SCAN": 0.55, "HSE06": 0.56, "DD-PBE0": 0.58, "HISS": 0.67, "HSE06, relaxed": 0.57}, {"member": "cell 4, site 163", "note": "Its own metals are In2.", "r²SCAN": 1.17, "HSE06": 1.23, "DD-PBE0": 1.24, "HISS": 1.32, "HSE06, relaxed": 1.23}, {"member": "cell 4, site 91", "note": "Its own metals are In3.", "r²SCAN": 0.76, "HSE06": 0.75, "DD-PBE0": 0.76, "HISS": 0.78, "HSE06, relaxed": 0.76}, {"member": "cell 5, site 122", "note": "Its own metals are In2Ga.", "r²SCAN": 0.49, "HSE06": 0.56, "DD-PBE0": 0.59, "HISS": 0.74, "HSE06, relaxed": 0.57}, {"member": "cell 5, site 125", "note": "Its own metals are In2Ga.", "r²SCAN": 0.39, "HSE06": 0.41, "DD-PBE0": 0.42, "HISS": 0.46, "HSE06, relaxed": 0.41}, {"member": "cell 5, site 135", "note": "Its own metals are In3.", "r²SCAN": 0.45, "HSE06": 0.61, "DD-PBE0": 0.65, "HISS": 0.9, "HSE06, relaxed": 0.57}, {"member": "cell 5, site 99", "note": "Its own metals are InGa2.", "r²SCAN": 0.57, "HSE06": 0.57, "DD-PBE0": 0.58, "HISS": 0.63, "HSE06, relaxed": 0.57}, {"member": "cell 6, site 109", "note": "Its own metals are In2.", "r²SCAN": 0.56, "HSE06": 0.57, "DD-PBE0": 0.59, "HISS": 0.65, "HSE06, relaxed": 0.55}, {"member": "cell 6, site 122", "note": "Its own metals are In2Ga.", "r²SCAN": 0.67, "HSE06": 0.77, "DD-PBE0": 0.8, "HISS": 0.92, "HSE06, relaxed": 0.77}, {"member": "cell 6, site 76", "note": "Its own metals are InGa.", "r²SCAN": 0.51, "HSE06": 0.56, "DD-PBE0": 0.59, "HISS": 0.69, "HSE06, relaxed": 0.55}, {"member": "cell 6, site 79", "note": "Its own metals are InGa.", "r²SCAN": 0.77, "HSE06": 0.85, "DD-PBE0": 0.87, "HISS": 0.98, "HSE06, relaxed": 0.87}, {"member": "cell 7, site 116", "note": "Its own metals are InGa.", "r²SCAN": 0.62, "HSE06": 0.82, "DD-PBE0": 0.88, "HISS": 1.13, "HSE06, relaxed": 0.81}, {"member": "cell 7, site 133", "note": "Its own metals are InGa.", "r²SCAN": 0.72, "HSE06": 0.76, "DD-PBE0": 0.77, "HISS": 0.83}, {"member": "cell 7, site 74", "note": "Its own metals are In2.", "r²SCAN": 0.89, "HSE06": 0.89, "DD-PBE0": 0.92, "HISS": 1.05, "HSE06, relaxed": 0.89}, {"member": "cell 7, site 87", "note": "Its own metals are Ga2.", "r²SCAN": 0.39, "HSE06": 0.44, "DD-PBE0": 0.47, "HISS": 0.57, "HSE06, relaxed": 0.44}, {"member": "cell 8, site 135", "note": "Its own metals are Ga2.", "r²SCAN": 1.05, "HSE06": 1.13, "DD-PBE0": 1.13, "HISS": 1.15, "HSE06, relaxed": 1.1}, {"member": "cell 8, site 169", "note": "Its own metals are In2Ga.", "r²SCAN": 0.88, "HSE06": 0.83, "DD-PBE0": 0.81, "HISS": 0.71, "HSE06, relaxed": 0.83}, {"member": "cell 8, site 73", "note": "Its own metals are In3.", "r²SCAN": 0.78, "HSE06": 0.8, "DD-PBE0": 0.81, "HISS": 0.86, "HSE06, relaxed": 0.77}, {"member": "cell 8, site 88", "note": "Its own metals are InGa.", "r²SCAN": 1.53, "HSE06": 1.58, "DD-PBE0": 1.61, "HISS": 1.77, "HSE06, relaxed": 1.56}], "agreement": {"margin": 0.05, "all methods": {"on_each_member's_sign": {"agree": 30, "disagree": 0}, "on_each_pair's_order": {"agree": 305, "disagree": 53, "too_close_to_tell": 77}}, "HSE06 against r²SCAN": {"on_each_member's_sign": {"agree": 30, "disagree": 0}, "on_each_pair's_order": {"agree": 340, "disagree": 7, "too_close_to_tell": 88}, "mean_difference": 0.0347, "mean_absolute_difference_as_percent_of_the_mean_size": 7.9, "mean_absolute_difference_in_changes_between_members_as_percent_of_their_mean_size": 22.5}, "DD-PBE0 against r²SCAN": {"on_each_member's_sign": {"agree": 30, "disagree": 0}, "on_each_pair's_order": {"agree": 330, "disagree": 16, "too_close_to_tell": 89}, "mean_difference": 0.0493, "mean_absolute_difference_as_percent_of_the_mean_size": 10.4, "mean_absolute_difference_in_changes_between_members_as_percent_of_their_mean_size": 27.1}, "HISS against r²SCAN": {"on_each_member's_sign": {"agree": 30, "disagree": 0}, "on_each_pair's_order": {"agree": 306, "disagree": 53, "too_close_to_tell": 76}, "mean_difference": 0.12, "mean_absolute_difference_as_percent_of_the_mean_size": 23.0, "mean_absolute_difference_in_changes_between_members_as_percent_of_their_mean_size": 52.0}, "HSE06, relaxed against r²SCAN": {"on_each_member's_sign": {"agree": 29, "disagree": 0}, "on_each_pair's_order": {"agree": 324, "disagree": 5, "too_close_to_tell": 77}, "mean_difference": 0.03, "mean_absolute_difference_as_percent_of_the_mean_size": 7.4, "mean_absolute_difference_in_changes_between_members_as_percent_of_their_mean_size": 21.7}}}, {"quantity": "the barrier of the lowest hop found at charge −1 (H moves among the metals), in eV", "methods_and_checks": ["Plane-wave PAW DFT, in periodic amorphous cells of about 72 metal atoms that a learned potential quenched and r²SCAN relaxed. r²SCAN found the structures, and the hybrids are single points there. DD-PBE0 has 1/ε∞ of exact exchange, and HISS is a double range-separated hybrid. \"HSE06, relaxed\" is no single point, but has each structure converged again in HSE06. At each charge DFT relaxed starting structures about the site, and for a full shell that stayed there a learned potential proposed more. The lowest form at the site was taken, which needn't be the lowest in the cell. Where hops were searched, it then settled, step by step, into any lower minimum that it reaches with its electrons kept, either over less than 0.2 eV or, if that minimum is no hop away, by a way no higher than its lowest hop. Values are for the settled form unless they say otherwise. H was searched throughout one sphere, of radius 3.5 Å about an O, so its forms lie at different places. At +1 it's a hydroxyl. At −1 it was searched as H⁻ on metal, and separately as a hydroxyl beside two electrons that metals trap within 4.2 Å of the H, and a level takes the lower of those in each method unless it says otherwise. That second search mostly began by drawing two metals together as the O between them made way. It had no learned potential, hops or settling, so how fast its form arises is unknown, and charge 0 wasn't started from it. A hop moves an O or H by over 1.5 Å to another site, or changes what an H is bonded to. It keeps any trapped electrons at every minimum and saddle on its way, and in r²SCAN has a barrier back of at least 0.15 eV. Its barrier is r²SCAN's highest saddle over the start, with no zero-point energy or correction for images. Where it has several, those within 0.1 eV of that one were tested too, and some lower ones, as where its prefactor is large. Its rate adds the waiting time over any of them that lengthens the wait by a quarter or more in some method. An untested one may still be the slowest. A rate is along that one way, and counts no time in any minimum but the start. A hop's end may fall further. A single hop may be undone, so these aren't the activation energies of diffusion. A hop is a site's lowest of its sort in r²SCAN, even where the defect would sooner ionise. A site has no value where none of that sort was converged, and may have none where its search suggests a lower one, so those that have one needn't be typical. Nor has it one in a method in which the hop is shallow, with a filled level at its start or a counted saddle over the conduction edge or within 0.3 eV of it. Against the RPA at the same structures, 36 barriers of defects with H were on average 12% lower in r²SCAN, and 7 to 8% in HSE06 and DD-PBE0, while HISS's scattered by 12%. For 24 of bare vacancies, the root mean square difference was 5% in HSE06 and DD-PBE0, 10% in r²SCAN and 14% in HISS. Converged again in cells eight times as large, in r²SCAN at the lower cutoff, 61 barriers moved by 0.10 eV (root mean square; 12% of their mean), and most where the defect rearranges the film widely. Nine more had saddles whose filled level lay over r²SCAN's conduction edge or within 0.3 eV of it, and at least four of those ionised. Even with their electrons kept at the defect, the nine fell by 25% on average (17% in HSE06 at those structures), and two by over 75%. We found no measurement of single hops in a film, or of H⁻'s, so only H⁺'s long-range diffusion was tested. For H⁺ in crystalline In₂O₃, HSE06's diffusivity at 450 °C was 6 times the measured one, within our bar of 30 times, but its activation energy was 44% (0.21 eV) too high, which misses our bar of 25%. In amorphous InGaZnO₄, HSE06's diffusivity (a geometric mean of eight cells) was off from four measured ones by a factor of 12 (from the logarithms' root mean square), within the bar of 30, being about 12 times too low at 100 °C and 19 times too high at 400. Its activation energy was 54% (0.44 eV) over the slope through those four, which misses the bar of 25%, and the other methods' were 46 to 68% over. The search was widened after the first comparison, in which HSE06 had a factor of 14 and 61%. The four are from one study, by way of a later paper's figure, of films rich in H whose ratio we took to be 1:1:1, and don't lie on one line: deuterium's slope up to 200 °C is 0.89 eV, and H's from 300 °C is 1.29. In crystalline ZnO, where we set no bar as measured slopes disagree, HSE06's diffusivity at 300 °C was about 85 times two measured ones, which traps may lower. Models of films' anneals and transistors' drift that were built on like calculations have missed their tests against measurements."], "members": [{"member": "cell 1, site 124", "note": "Its own metals are InGa.", "r²SCAN": 1.03, "HSE06": 1.07, "DD-PBE0": 1.1, "HISS": 1.22, "HSE06, relaxed": 1.07}, {"member": "cell 1, site 140", "note": "Its own metals are InGa.", "r²SCAN": 0.29, "HSE06": 0.33, "DD-PBE0": 0.35, "HISS": 0.41, "HSE06, relaxed": 0.35}, {"member": "cell 1, site 163", "note": "Its own metals are InGa.", "r²SCAN": 0.7, "HSE06": 0.73, "DD-PBE0": 0.76, "HISS": 0.81, "HSE06, relaxed": 0.77}, {"member": "cell 1, site 78", "note": "Its own metals are InGa.", "r²SCAN": 0.73, "HSE06": 0.81, "DD-PBE0": 0.84, "HISS": 1.03, "HSE06, relaxed": 0.83}, {"member": "cell 2, site 102", "note": "Its own metals are In2Ga. Its defect led to a lower form of the cell. In r²SCAN it would probably ionise first.", "r²SCAN": 0.86, "HSE06": 0.9, "DD-PBE0": 0.92, "HISS": 1.0, "HSE06, relaxed": 0.89}, {"member": "cell 2, site 105", "note": "Its own metals are InGa.", "r²SCAN": 0.74, "HSE06": 0.85, "DD-PBE0": 0.89, "HISS": 1.17, "HSE06, relaxed": 0.85}, {"member": "cell 2, site 133", "note": "Its own metals are Ga2.", "r²SCAN": 1.1, "HSE06": 0.96, "DD-PBE0": 0.96, "HISS": 0.96, "HSE06, relaxed": 0.95}, {"member": "cell 2, site 170", "note": "Its own metals are Ga.", "r²SCAN": 0.62, "HSE06": 0.6, "DD-PBE0": 0.6, "HISS": 0.65, "HSE06, relaxed": 0.66}, {"member": "cell 3, site 111", "note": "Its own metals are InGa.", "r²SCAN": 1.11, "HSE06": 1.16, "DD-PBE0": 1.18, "HISS": 1.32, "HSE06, relaxed": 1.16}, {"member": "cell 3, site 133", "note": "Its own metals are In.", "r²SCAN": 0.66, "HSE06": 0.69, "DD-PBE0": 0.72, "HISS": 0.82}, {"member": "cell 3, site 149", "note": "Its own metals are In2.", "r²SCAN": 1.1, "HSE06": 1.05, "DD-PBE0": 1.04, "HISS": 1.02, "HSE06, relaxed": 1.04}, {"member": "cell 3, site 88", "note": "Its own metals are InGa.", "r²SCAN": 0.51, "HSE06": 0.56, "DD-PBE0": 0.58, "HISS": 0.69, "HSE06, relaxed": 0.56}, {"member": "cell 4, site 131", "note": "Its own metals are In. In r²SCAN it would probably ionise first.", "r²SCAN": 1.21, "HSE06": 1.26, "DD-PBE0": 1.28, "HISS": 1.37, "HSE06, relaxed": 1.26}, {"member": "cell 4, site 163", "note": "Its own metals are In2.", "r²SCAN": 1.42, "HSE06": 1.53, "DD-PBE0": 1.56, "HISS": 1.67, "HSE06, relaxed": 1.52}, {"member": "cell 5, site 122", "note": "Its own metals are Ga2.", "r²SCAN": 1.04, "HSE06": 1.0, "DD-PBE0": 1.0, "HISS": 1.06, "HSE06, relaxed": 1.01}, {"member": "cell 5, site 125", "note": "Its own metals are In2.", "r²SCAN": 0.88, "HSE06": 0.88, "DD-PBE0": 0.9, "HISS": 0.99, "HSE06, relaxed": 0.89}, {"member": "cell 5, site 135", "note": "Its own metals are InGa.", "r²SCAN": 0.93, "HSE06": 1.1, "DD-PBE0": 1.15, "HISS": 1.44, "HSE06, relaxed": 1.1}, {"member": "cell 5, site 99", "note": "Its own metals are InGa.", "r²SCAN": 0.5, "HSE06": 0.48, "DD-PBE0": 0.48, "HISS": 0.5, "HSE06, relaxed": 0.46}, {"member": "cell 6, site 109", "note": "Its own metals are InGa.", "r²SCAN": 0.7, "HSE06": 0.8, "DD-PBE0": 0.82, "HISS": 0.97, "HSE06, relaxed": 0.75}, {"member": "cell 6, site 122", "note": "Its own metals are In2. In r²SCAN it would probably ionise first.", "HSE06": 1.77, "DD-PBE0": 1.78, "HISS": 1.85, "HSE06, relaxed": 1.73}, {"member": "cell 6, site 76", "note": "Its own metals are In.", "r²SCAN": 0.61, "HSE06": 0.73, "DD-PBE0": 0.76, "HISS": 0.91, "HSE06, relaxed": 0.73}, {"member": "cell 6, site 79", "note": "Its own metals are In2.", "r²SCAN": 0.62, "HSE06": 0.66, "DD-PBE0": 0.68, "HISS": 0.85, "HSE06, relaxed": 0.65}, {"member": "cell 7, site 116", "note": "Its own metals are In2. In r²SCAN it would probably ionise first.", "r²SCAN": 1.03, "HSE06": 1.06, "DD-PBE0": 1.06, "HISS": 1.04, "HSE06, relaxed": 1.09}, {"member": "cell 7, site 133", "note": "Its own metals are In.", "r²SCAN": 0.5, "HSE06": 0.48, "DD-PBE0": 0.48, "HISS": 0.47, "HSE06, relaxed": 0.47}, {"member": "cell 7, site 74", "note": "Its own metals are InGa.", "r²SCAN": 0.4, "HSE06": 0.28, "DD-PBE0": 0.25, "HISS": 0.12, "HSE06, relaxed": 0.29}, {"member": "cell 7, site 87", "note": "Its own metals are Ga.", "r²SCAN": 0.77, "HSE06": 0.85, "DD-PBE0": 0.9, "HISS": 1.13, "HSE06, relaxed": 0.84}, {"member": "cell 8, site 135", "note": "Its own metals are In2Ga.", "r²SCAN": 0.58, "HSE06": 0.62, "DD-PBE0": 0.64, "HISS": 0.71, "HSE06, relaxed": 0.64}, {"member": "cell 8, site 169", "note": "Its own metals are InGa.", "r²SCAN": 0.72, "HSE06": 0.75, "DD-PBE0": 0.77, "HISS": 0.9, "HSE06, relaxed": 0.75}, {"member": "cell 8, site 73", "note": "Its own metals are Ga2.", "r²SCAN": 0.96, "HSE06": 0.97, "DD-PBE0": 0.98, "HISS": 1.02, "HSE06, relaxed": 0.97}, {"member": "cell 8, site 88", "note": "Its own metals are InGa. In r²SCAN it would probably ionise first.", "r²SCAN": 1.08, "HSE06": 1.05, "DD-PBE0": 1.06, "HISS": 1.15, "HSE06, relaxed": 1.05}], "agreement": {"margin": 0.05, "all methods": {"on_each_member's_sign": {"agree": 30, "disagree": 0}, "on_each_pair's_order": {"agree": 326, "disagree": 30, "too_close_to_tell": 79}}, "DD-PBE0 against HSE06": {"on_each_member's_sign": {"agree": 30, "disagree": 0}, "on_each_pair's_order": {"agree": 394, "disagree": 0, "too_close_to_tell": 41}, "mean_difference": 0.017, "mean_absolute_difference_as_percent_of_the_mean_size": 2.3, "mean_absolute_difference_in_changes_between_members_as_percent_of_their_mean_size": 5.3}, "HISS against HSE06": {"on_each_member's_sign": {"agree": 30, "disagree": 0}, "on_each_pair's_order": {"agree": 354, "disagree": 13, "too_close_to_tell": 68}, "mean_difference": 0.109, "mean_absolute_difference_as_percent_of_the_mean_size": 14.3, "mean_absolute_difference_in_changes_between_members_as_percent_of_their_mean_size": 32.3}, "r²SCAN against HSE06": {"on_each_member's_sign": {"agree": 29, "disagree": 0}, "on_each_pair's_order": {"agree": 341, "disagree": 4, "too_close_to_tell": 61}, "mean_difference": -0.0279, "mean_absolute_difference_as_percent_of_the_mean_size": 7.0, "mean_absolute_difference_in_changes_between_members_as_percent_of_their_mean_size": 23.4}, "HSE06, relaxed against HSE06": {"on_each_member's_sign": {"agree": 29, "disagree": 0}, "on_each_pair's_order": {"agree": 368, "disagree": 0, "too_close_to_tell": 38}, "mean_difference": 0.00138, "mean_absolute_difference_as_percent_of_the_mean_size": 1.6, "mean_absolute_difference_in_changes_between_members_as_percent_of_their_mean_size": 6.1}}}, {"quantity": "the barrier of the lowest hop found at charge −1 (from H on metal to a hydroxyl), in eV", "methods_and_checks": ["Plane-wave PAW DFT, in periodic amorphous cells of about 72 metal atoms that a learned potential quenched and r²SCAN relaxed. r²SCAN found the structures, and the hybrids are single points there. DD-PBE0 has 1/ε∞ of exact exchange, and HISS is a double range-separated hybrid. \"HSE06, relaxed\" is no single point, but has each structure converged again in HSE06. At each charge DFT relaxed starting structures about the site, and for a full shell that stayed there a learned potential proposed more. The lowest form at the site was taken, which needn't be the lowest in the cell. Where hops were searched, it then settled, step by step, into any lower minimum that it reaches with its electrons kept, either over less than 0.2 eV or, if that minimum is no hop away, by a way no higher than its lowest hop. Values are for the settled form unless they say otherwise. H was searched throughout one sphere, of radius 3.5 Å about an O, so its forms lie at different places. At +1 it's a hydroxyl. At −1 it was searched as H⁻ on metal, and separately as a hydroxyl beside two electrons that metals trap within 4.2 Å of the H, and a level takes the lower of those in each method unless it says otherwise. That second search mostly began by drawing two metals together as the O between them made way. It had no learned potential, hops or settling, so how fast its form arises is unknown, and charge 0 wasn't started from it. A hop moves an O or H by over 1.5 Å to another site, or changes what an H is bonded to. It keeps any trapped electrons at every minimum and saddle on its way, and in r²SCAN has a barrier back of at least 0.15 eV. Its barrier is r²SCAN's highest saddle over the start, with no zero-point energy or correction for images. Where it has several, those within 0.1 eV of that one were tested too, and some lower ones, as where its prefactor is large. Its rate adds the waiting time over any of them that lengthens the wait by a quarter or more in some method. An untested one may still be the slowest. A rate is along that one way, and counts no time in any minimum but the start. A hop's end may fall further. A single hop may be undone, so these aren't the activation energies of diffusion. A hop is a site's lowest of its sort in r²SCAN, even where the defect would sooner ionise. A site has no value where none of that sort was converged, and may have none where its search suggests a lower one, so those that have one needn't be typical. Nor has it one in a method in which the hop is shallow, with a filled level at its start or a counted saddle over the conduction edge or within 0.3 eV of it. Against the RPA at the same structures, 36 barriers of defects with H were on average 12% lower in r²SCAN, and 7 to 8% in HSE06 and DD-PBE0, while HISS's scattered by 12%. For 24 of bare vacancies, the root mean square difference was 5% in HSE06 and DD-PBE0, 10% in r²SCAN and 14% in HISS. Converged again in cells eight times as large, in r²SCAN at the lower cutoff, 61 barriers moved by 0.10 eV (root mean square; 12% of their mean), and most where the defect rearranges the film widely. Nine more had saddles whose filled level lay over r²SCAN's conduction edge or within 0.3 eV of it, and at least four of those ionised. Even with their electrons kept at the defect, the nine fell by 25% on average (17% in HSE06 at those structures), and two by over 75%. We found no measurement of single hops in a film, or of H⁻'s, so only H⁺'s long-range diffusion was tested. For H⁺ in crystalline In₂O₃, HSE06's diffusivity at 450 °C was 6 times the measured one, within our bar of 30 times, but its activation energy was 44% (0.21 eV) too high, which misses our bar of 25%. In amorphous InGaZnO₄, HSE06's diffusivity (a geometric mean of eight cells) was off from four measured ones by a factor of 12 (from the logarithms' root mean square), within the bar of 30, being about 12 times too low at 100 °C and 19 times too high at 400. Its activation energy was 54% (0.44 eV) over the slope through those four, which misses the bar of 25%, and the other methods' were 46 to 68% over. The search was widened after the first comparison, in which HSE06 had a factor of 14 and 61%. The four are from one study, by way of a later paper's figure, of films rich in H whose ratio we took to be 1:1:1, and don't lie on one line: deuterium's slope up to 200 °C is 0.89 eV, and H's from 300 °C is 1.29. In crystalline ZnO, where we set no bar as measured slopes disagree, HSE06's diffusivity at 300 °C was about 85 times two measured ones, which traps may lower. Models of films' anneals and transistors' drift that were built on like calculations have missed their tests against measurements."], "members": [{"member": "cell 1, site 78", "note": "Its own metals are InGa.", "r²SCAN": 1.0, "HSE06": 1.08, "DD-PBE0": 1.13, "HISS": 1.38, "HSE06, relaxed": 1.05}, {"member": "cell 3, site 111", "note": "Its own metals are InGa.", "HSE06": 1.5, "DD-PBE0": 1.56, "HISS": 1.86, "HSE06, relaxed": 1.47}, {"member": "cell 4, site 108", "note": "Its own metals are InGa. In r²SCAN it would probably ionise first.", "HSE06": 1.57, "DD-PBE0": 1.59, "HISS": 1.63, "HSE06, relaxed": 1.57}, {"member": "cell 4, site 163", "note": "Its own metals are In2.", "r²SCAN": 0.31, "HSE06": 0.35, "DD-PBE0": 0.38, "HISS": 0.5, "HSE06, relaxed": 0.36}, {"member": "cell 5, site 135", "note": "Its own metals are InGa.", "r²SCAN": 1.27, "HSE06": 1.3, "DD-PBE0": 1.35, "HISS": 1.62, "HSE06, relaxed": 1.28}, {"member": "cell 6, site 79", "note": "Its own metals are In2.", "r²SCAN": 1.57, "HSE06": 1.64, "DD-PBE0": 1.69, "HISS": 1.91, "HSE06, relaxed": 1.64}, {"member": "cell 7, site 133", "note": "Its own metals are In.", "r²SCAN": 0.57, "HSE06": 0.64, "DD-PBE0": 0.68, "HISS": 0.84, "HSE06, relaxed": 0.63}, {"member": "cell 8, site 169", "note": "Its own metals are InGa.", "r²SCAN": 1.03, "HSE06": 1.09, "DD-PBE0": 1.12, "HISS": 1.23, "HSE06, relaxed": 1.08}, {"member": "cell 8, site 88", "note": "Its own metals are InGa. In r²SCAN it would probably ionise first.", "r²SCAN": 1.27, "HSE06": 1.16, "DD-PBE0": 1.17, "HISS": 1.27, "HSE06, relaxed": 1.15}], "agreement": {"margin": 0.05, "all methods": {"on_each_member's_sign": {"agree": 9, "disagree": 0}, "on_each_pair's_order": {"agree": 29, "disagree": 2, "too_close_to_tell": 5}}, "DD-PBE0 against HSE06": {"on_each_member's_sign": {"agree": 9, "disagree": 0}, "on_each_pair's_order": {"agree": 32, "disagree": 0, "too_close_to_tell": 4}, "mean_difference": 0.0378, "mean_absolute_difference_as_percent_of_the_mean_size": 3.3, "mean_absolute_difference_in_changes_between_members_as_percent_of_their_mean_size": 3.9}, "HISS against HSE06": {"on_each_member's_sign": {"agree": 9, "disagree": 0}, "on_each_pair's_order": {"agree": 30, "disagree": 2, "too_close_to_tell": 4}, "mean_difference": 0.212, "mean_absolute_difference_as_percent_of_the_mean_size": 18.5, "mean_absolute_difference_in_changes_between_members_as_percent_of_their_mean_size": 25.2}, "HSE06, relaxed against HSE06": {"on_each_member's_sign": {"agree": 9, "disagree": 0}, "on_each_pair's_order": {"agree": 35, "disagree": 0, "too_close_to_tell": 1}, "mean_difference": -0.0111, "mean_absolute_difference_as_percent_of_the_mean_size": 1.2, "mean_absolute_difference_in_changes_between_members_as_percent_of_their_mean_size": 3.2}, "r²SCAN against HSE06": {"on_each_member's_sign": {"agree": 7, "disagree": 0}, "on_each_pair's_order": {"agree": 19, "disagree": 0, "too_close_to_tell": 2}, "mean_difference": -0.0343, "mean_absolute_difference_as_percent_of_the_mean_size": 6.3, "mean_absolute_difference_in_changes_between_members_as_percent_of_their_mean_size": 12.9}}}]}